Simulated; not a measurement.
{"series": "A molecule breaks one of its bonds on a bare surface (the etchant: CCl₄)", "what_changes": "the surface and its site", "about": "These values are gathered from the members' own records, and the series may have further members that aren't given here. A pair of members is compared in the methods that have both. The methods disagree on it if two put it in opposite orders, each by more than any stated margin, and it's otherwise too close to tell if one is within that margin. Signs are counted likewise. A percentage is null where the mean size is within the margin. Agreement between methods doesn't show that they're right.", "quantities": [{"quantity": "the barrier from the lowest earlier minimum on the surface to the saddle, in eV", "methods_and_checks": [{"for": ["a free monolayer of MoS₂, with one top S in 16 missing", "bare 4H-SiC(11-20)", "bare GaP(110)", "bare Ge(100), with buckled dimers (p(2×2))", "bare InP(110)", "bare NiO(100)", "bare Si(100), with buckled dimers (p(2×2))", "bare Si(111), with adatoms and rest atoms (2×2)", "bare amorphous HfO₂", "bare amorphous InGaZnO₄", "bare anatase TiO₂(001)", "bare anatase TiO₂(101)", "bare monoclinic HfO₂(-111)", "bare monoclinic HfO₂(001)", "bare monoclinic WO₃(001)", "bare monoclinic ZrO₂(-111)", "bare monoclinic ZrO₂(001)", "bare rutile TiO₂(110)", "bare tetragonal SrTiO₃(001), SrO-ended", "bare tetragonal SrTiO₃(001), TiO₂-ended", "bare zinc-blende ZnS(110)", "bare α-Al₂O₃(0001)"], "about": "Plane-wave PAW DFT on slabs in the DFT code, with no zero-point terms. A learned potential proposed the structures, r²SCAN+rVV10 converged them, and any other method is a single point on those. This sort of step hasn't been checked against measurements. Where 17 saddles from the same search were set against experiments, mostly for small molecules on silicon and metals, r²SCAN+rVV10's energy from the gas was off by 0.38 eV on average (70% of their mean size), and too low in 16. RPBE has no dispersion term, so can put a state that dispersion binds, as it does a large adsorbed molecule, far too high. The methods' agreement is therefore also counted without it."}, {"for": ["bare Ag(111)", "bare Al(111)", "bare Au(111)", "bare C54-TiSi₂(001)", "bare CoSi₂(111), ending in a Si–Co–Si trilayer", "bare Cu(100)", "bare Cu(110)", "bare Cu(111)", "bare Ir(111)", "bare IrO₂(110)", "bare Mo(110)", "bare Nb(110)", "bare NiSi(010), in the setting Pnma, whose b is the shortest axis", "bare Pt(111)", "bare Re(0001)", "bare Rh(111)", "bare Ru(0001)", "bare Ru(10-10)", "bare RuAl(110)", "bare Ta(110)", "bare TaC(100)", "bare TiC(100)", "bare TiN(100)", "bare TiN(111), ending in Ti", "bare W(110)", "bare WC(0001), ending in W", "bare ZrN(100)", "bare cubic TaN(100), distorted", "bare tetragonal W₂N(001), of the β-Mo₂N type", "bare β-Mo₂N(001)", "bare θ-TaN(0001), ending in Ta"], "about": "Plane-wave PAW DFT on slabs in the DFT code, with no zero-point terms. A learned potential proposed the structures, r²SCAN+rVV10 converged them, and any other method is a single point on those. This sort of step hasn't been checked against measurements. Where 17 saddles from the same search were set against experiments, mostly for small molecules on silicon and metals, r²SCAN+rVV10's energy from the gas was off by 0.38 eV on average (70% of their mean size), and too low in 16. In a related check of 14 measured bonds of H, O, Cl and I atoms to metals, r²SCAN+rVV10 overbound by a mean 12% (28% in the four with a halogen), where RPBE erred by 5%. RPBE has no dispersion term, so can put a state that dispersion binds, as it does a large adsorbed molecule, far too high. The methods' agreement is therefore also counted without it."}, {"for": ["bare Co(0001)", "bare Ni(100)", "bare Ni(111)", "bare Pd(111)", "bare RuO₂(110)", "bare Ti(0001)"], "about": "Plane-wave PAW DFT on slabs in the DFT code, with no zero-point terms. A learned potential proposed the structures, r²SCAN+rVV10 converged them, and any other method is a single point on those. This sort of step hasn't been checked against measurements. Where 17 saddles from the same search were set against experiments, mostly for small molecules on silicon and metals, r²SCAN+rVV10's energy from the gas was off by 0.38 eV on average (70% of their mean size), and too low in 16. In a related check of 14 measured bonds of H, O, Cl and I atoms to metals, r²SCAN+rVV10 overbound by a mean 12% (28% in the four with a halogen), where RPBE erred by 5%. The methods' agreement is therefore also counted without them."}], "members": [{"member": "a free monolayer of MoS₂, with one top S in 16 missing", "note": "Its own record lists a doubt.", "r²SCAN+rVV10": 0.41, "HSE06-D3(BJ)": 0.48, "rev-vdW-DF2": 0.31, "RPBE": 0.71}, {"member": "bare 4H-SiC(11-20)", "note": "Its path leads to CCl₃ (on 1 Si) + Cl (on 1 Si), in a form 2.50 eV above the lowest product found in r²SCAN+rVV10. The barrier to that one wasn't calculated.", "r²SCAN+rVV10": 0.04, "HSE06-D3(BJ)": 0.24, "rev-vdW-DF2": 0.0, "RPBE": 0.02}, {"member": "bare Ag(111)", "r²SCAN+rVV10": 0.18, "rev-vdW-DF2": 0.21, "RPBE": 0.32}, {"member": "bare Al(111)", "note": "Its own record lists a doubt. Its path leads to CCl₃ (near the surface, with no covalent bond to it) + Cl (on 1 Al), in a form 1.56 eV above the lowest product found in r²SCAN+rVV10. The barrier to that one wasn't calculated.", "r²SCAN+rVV10": 0.08, "rev-vdW-DF2": 0.03, "RPBE": 0.15}, {"member": "bare Au(111)", "note": "Its own record lists a doubt. Its path leads to CCl₃ (near the surface, with no covalent bond to it) + Cl (on 3 Au), in a form 0.60 eV above the lowest product found in r²SCAN+rVV10. The barrier to that one wasn't calculated.", "r²SCAN+rVV10": 0.5, "rev-vdW-DF2": 0.53, "RPBE": 0.74}, {"member": "bare C54-TiSi₂(001)", "note": "A path with no barrier was found."}, {"member": "bare Co(0001)", "note": "A path with no barrier was found. "}, {"member": "bare CoSi₂(111), ending in a Si–Co–Si trilayer", "note": "Its own record lists a doubt. Its path leads to CCl₃ (near the surface, with no covalent bond to it) + Cl (on 1 Co and 1 Si), in a form 1.58 eV above the lowest product found in r²SCAN+rVV10. The barrier to that one wasn't calculated.", "r²SCAN+rVV10": 0.13, "rev-vdW-DF2": 0.17, "RPBE": 0.33}, {"member": "bare Cu(100)", "note": "A path with no barrier was found. "}, {"member": "bare Cu(110)", "note": "A path with no barrier was found. "}, {"member": "bare Cu(111)", "note": "Its path leads to CCl₃ (on 3 Cu) + Cl (on 3 Cu), in a form 0.68 eV above the lowest product found in r²SCAN+rVV10. The barrier to that one wasn't calculated.", "r²SCAN+rVV10": 0.06, "rev-vdW-DF2": 0.09, "RPBE": 0.17}, {"member": "bare GaP(110)", "note": "Its path leads to CCl₃ (near the surface, with no covalent bond to it) + Cl (on 1 Ga), in a form 2.04 eV above the lowest product found in r²SCAN+rVV10. The barrier to that one wasn't calculated.", "r²SCAN+rVV10": 0.46, "HSE06-D3(BJ)": 0.74, "rev-vdW-DF2": 0.44, "RPBE": 0.62}, {"member": "bare Ge(100), with buckled dimers (p(2×2))", "note": "Its own record lists a doubt.", "r²SCAN+rVV10": 0.16, "HSE06-D3(BJ)": 0.43, "rev-vdW-DF2": 0.11, "RPBE": 0.03}, {"member": "bare InP(110)", "note": "Its path leads to CCl₃ (near the surface, with no covalent bond to it) + Cl (on 1 In), in a form 2.28 eV above the lowest product found in r²SCAN+rVV10. The barrier to that one wasn't calculated.", "r²SCAN+rVV10": 0.53, "HSE06-D3(BJ)": 0.84, "rev-vdW-DF2": 0.51, "RPBE": 0.59}, {"member": "bare Ir(111)", "note": "Its own record lists a doubt. Its path leads to CCl (on 1 Ir) + Cl (on 1 Ir) + 2 Cl (each on 3 Ir), in a form 1.67 eV above the lowest product found in r²SCAN+rVV10. The barrier to that one wasn't calculated.", "r²SCAN+rVV10": 0.16, "rev-vdW-DF2": 0.17, "RPBE": 0.14}, {"member": "bare IrO₂(110)", "note": "Its own record lists a doubt. Its path leads to CCl₃ (on 1 Ir) + Cl (on 1 Ir), in a form 3.08 eV above the lowest product found in r²SCAN+rVV10 (one with other fragments). The barrier to that one wasn't calculated.", "r²SCAN+rVV10": 0.2, "rev-vdW-DF2": 0.17, "RPBE": 0.06}, {"member": "bare Mo(110)", "note": "A path with no barrier was found."}, {"member": "bare Nb(110)", "note": "A path with no barrier was found."}, {"member": "bare Ni(100)", "note": "A path with no barrier was found."}, {"member": "bare Ni(111)", "note": "A path with no barrier was found. "}, {"member": "bare NiO(100)", "note": "Its own record lists a doubt. Its path leads to CCl₃ (on 2 Ni) + Cl (on 1 Ni), in a form 1.56 eV above the lowest product found in r²SCAN+rVV10. The barrier to that one wasn't calculated.", "r²SCAN+rVV10": 0.61, "HSE06-D3(BJ)": 1.46, "rev-vdW-DF2": 0.27, "RPBE": 0.38}, {"member": "bare NiSi(010), in the setting Pnma, whose b is the shortest axis", "note": "Its own record lists a doubt. Its path leads to CCl₂ (on 2 Ni) + 2 Cl (each on 1 Si), in a form 1.40 eV above the lowest product found in r²SCAN+rVV10. The barrier to that one wasn't calculated.", "r²SCAN+rVV10": 0.12, "rev-vdW-DF2": 0.12, "RPBE": 0.11}, {"member": "bare Pd(111)", "note": "Its own record lists a doubt. Its path leads to CCl₃ (on 2 Pd) + Cl (on 3 Pd), in a form 1.57 eV above the lowest product found in r²SCAN+rVV10. The barrier to that one wasn't calculated.", "r²SCAN+rVV10": 0.12, "rev-vdW-DF2": 0.1, "RPBE": 0.08}, {"member": "bare Pt(111)", "note": "Its own record lists a doubt. Its path leads to CCl₃ (near the surface, with no covalent bond to it) + Cl (on 1 Pt), in a form 1.91 eV above the lowest product found in r²SCAN+rVV10. The barrier to that one wasn't calculated.", "r²SCAN+rVV10": 0.25, "rev-vdW-DF2": 0.25, "RPBE": 0.25}, {"member": "bare Re(0001)", "note": "Its path leads to CCl₃ (on 2 Re) + Cl (on 3 Re), in a form 1.46 eV above the lowest product found in r²SCAN+rVV10. The barrier to that one wasn't calculated.", "r²SCAN+rVV10": 0.06, "rev-vdW-DF2": 0.04, "RPBE": 0.01}, {"member": "bare Rh(111)", "note": "Its own record lists a doubt. Its path leads to CCl₃ (on 2 Rh) + Cl (on 3 Rh), in a form 3.64 eV above the lowest product found in r²SCAN+rVV10 (one with other fragments). The barrier to that one wasn't calculated.", "r²SCAN+rVV10": 0.07, "rev-vdW-DF2": 0.06, "RPBE": 0.04}, {"member": "bare Ru(0001)", "note": "A path with no barrier was found. "}, {"member": "bare Ru(10-10)", "note": "A path with no barrier was found."}, {"member": "bare RuAl(110)", "note": "Its own record lists a doubt. Its path leads to CCl₃ (on 1 Ru) + Cl (on 1 Ru), in a form 2.19 eV above the lowest product found in r²SCAN+rVV10. The barrier to that one wasn't calculated.", "r²SCAN+rVV10": 0.16, "rev-vdW-DF2": 0.15, "RPBE": 0.09}, {"member": "bare RuO₂(110)", "note": "Its own record lists a doubt. Its path leads to CCl₃ (on 1 Ru) + Cl (on 1 Ru), in a form 2.83 eV above the lowest product found in r²SCAN+rVV10 (one with other fragments). The barrier to that one wasn't calculated.", "r²SCAN+rVV10": 0.3, "rev-vdW-DF2": 0.28, "RPBE": 0.22}, {"member": "bare Si(100), with buckled dimers (p(2×2))", "note": "Its own record lists a doubt.", "r²SCAN+rVV10": 0.0, "HSE06-D3(BJ)": 0.06, "rev-vdW-DF2": 0.0, "RPBE": -0.02}, {"member": "bare Si(111), with adatoms and rest atoms (2×2)", "note": "Its own record lists a doubt.", "r²SCAN+rVV10": 0.2, "HSE06-D3(BJ)": 0.43, "rev-vdW-DF2": 0.15, "RPBE": 0.07}, {"member": "bare Ta(110)", "note": "A path with no barrier was found."}, {"member": "bare TaC(100)", "note": "A path with no barrier was found. "}, {"member": "bare Ti(0001)", "note": "A path with no barrier was found."}, {"member": "bare TiC(100)", "note": "Its path leads to CCl₃ (on 2 Ti) + Cl (on 1 Ti), in a form 2.40 eV above the lowest product found in r²SCAN+rVV10 (one with other fragments). The barrier to that one wasn't calculated.", "r²SCAN+rVV10": 0.39, "rev-vdW-DF2": 0.37, "RPBE": 0.4}, {"member": "bare TiN(100)", "note": "A path with no barrier was found. "}, {"member": "bare TiN(111), ending in Ti", "note": "A path with no barrier was found."}, {"member": "bare W(110)", "note": "A path with no barrier was found."}, {"member": "bare WC(0001), ending in W", "note": "A path with no barrier was found."}, {"member": "bare ZrN(100)", "note": "A path with no barrier was found. "}, {"member": "bare amorphous HfO₂", "note": "Its own record lists a doubt. Its path leads to CCl₃ (near the surface, with no covalent bond to it) + Cl (on 1 Hf), in a form 2.98 eV above the lowest product found in r²SCAN+rVV10. The barrier to that one wasn't calculated.", "r²SCAN+rVV10": 0.49, "HSE06-D3(BJ)": 0.72, "rev-vdW-DF2": 0.45, "RPBE": 0.38}, {"member": "bare amorphous InGaZnO₄", "note": "Its own record lists a doubt. Its saddle is very loose, or another motion's.", "r²SCAN+rVV10": 0.44, "HSE06-D3(BJ)": 0.62, "rev-vdW-DF2": 0.4, "RPBE": 0.27}, {"member": "bare anatase TiO₂(001)", "note": "Its own record lists a doubt. Its saddle is very loose, or another motion's. Its path leads to CCl₃ (near the surface, with no covalent bond to it) + Cl (on 1 Ti), in a form 3.01 eV above the lowest product found in r²SCAN+rVV10. The barrier to that one wasn't calculated.", "r²SCAN+rVV10": 0.89, "HSE06-D3(BJ)": 0.84, "rev-vdW-DF2": 0.85, "RPBE": 0.58}, {"member": "bare anatase TiO₂(101)", "note": "Its own record lists a doubt. Its saddle is very loose, or another motion's. Its path leads to CCl₃ (near the surface, with no covalent bond to it) + Cl (on 1 Ti), in a form 2.23 eV above the lowest product found in r²SCAN+rVV10. The barrier to that one wasn't calculated.", "r²SCAN+rVV10": 1.23, "HSE06-D3(BJ)": 1.43, "rev-vdW-DF2": 1.21, "RPBE": 1.37}, {"member": "bare cubic TaN(100), distorted", "note": "A path with no barrier was found. "}, {"member": "bare monoclinic HfO₂(-111)", "note": "Its own record lists a doubt. Its saddle is very loose, or another motion's. Its path leads to CCl₃ (near the surface, with no covalent bond to it) + Cl (on 1 Hf), in a form 3.35 eV above the lowest product found in r²SCAN+rVV10. The barrier to that one wasn't calculated.", "r²SCAN+rVV10": 1.0, "HSE06-D3(BJ)": 1.22, "rev-vdW-DF2": 0.94, "RPBE": 0.91}, {"member": "bare monoclinic HfO₂(001)", "note": "Its path leads to CCl₃ (near the surface, with no covalent bond to it) + Cl (on 2 Hf), in a form 3.94 eV above the lowest product found in r²SCAN+rVV10. The barrier to that one wasn't calculated.", "r²SCAN+rVV10": 0.53, "HSE06-D3(BJ)": 0.78, "rev-vdW-DF2": 0.51, "RPBE": 0.7}, {"member": "bare monoclinic WO₃(001)", "note": "Its own record lists a doubt. Its saddle is very loose, or another motion's. Its path leads to CCl₃ (near the surface, with no covalent bond to it) + Cl (on 1 W), in a form 1.33 eV above the lowest product found in r²SCAN+rVV10. The barrier to that one wasn't calculated.", "r²SCAN+rVV10": 1.21, "HSE06-D3(BJ)": 1.57, "rev-vdW-DF2": 1.14, "RPBE": 1.23}, {"member": "bare monoclinic ZrO₂(-111)", "note": "Its path leads to CCl₃ (near the surface, with no covalent bond to it) + Cl (on 1 Zr), in a form 3.45 eV above the lowest product found in r²SCAN+rVV10. The barrier to that one wasn't calculated.", "r²SCAN+rVV10": 1.07, "HSE06-D3(BJ)": 1.3, "rev-vdW-DF2": 1.01, "RPBE": 1.01}, {"member": "bare monoclinic ZrO₂(001)", "note": "Its own record lists a doubt. Its saddle is very loose, or another motion's. Its path leads to CCl₃ (near the surface, with no covalent bond to it) + Cl (on 2 Zr), in a form 3.92 eV above the lowest product found in r²SCAN+rVV10. The barrier to that one wasn't calculated.", "r²SCAN+rVV10": 0.65, "HSE06-D3(BJ)": 0.93, "rev-vdW-DF2": 0.62, "RPBE": 0.84}, {"member": "bare rutile TiO₂(110)", "note": "Its own record lists a doubt. Its saddle is very loose, or another motion's.", "r²SCAN+rVV10": 1.13, "HSE06-D3(BJ)": 1.32, "rev-vdW-DF2": 1.08, "RPBE": 1.04}, {"member": "bare tetragonal SrTiO₃(001), SrO-ended", "note": "Its own record lists a doubt. Its saddle is very loose, or another motion's. Its path leads to CCl₃ (on 2 Sr) + Cl (on 1 O and 2 Sr), in a form 4.09 eV above the lowest product found in r²SCAN+rVV10. The barrier to that one wasn't calculated. ", "r²SCAN+rVV10": 0.92, "HSE06-D3(BJ)": 0.9, "rev-vdW-DF2": 0.97, "RPBE": 0.88, "ωB97M-V": 0.83}, {"member": "bare tetragonal SrTiO₃(001), TiO₂-ended", "note": "Its own record lists a doubt. Its saddle is very loose, or another motion's. Its path leads to CCl₃ (on 2 Ti) + Cl (on 1 Ti), in a form 3.11 eV above the lowest product found in r²SCAN+rVV10. The barrier to that one wasn't calculated.", "r²SCAN+rVV10": 1.06, "HSE06-D3(BJ)": 1.76, "rev-vdW-DF2": 1.0, "RPBE": 0.73}, {"member": "bare tetragonal W₂N(001), of the β-Mo₂N type", "note": "A path with no barrier was found."}, {"member": "bare zinc-blende ZnS(110)", "note": "Its own record lists a doubt. Its saddle is very loose, or another motion's. Its path leads to CCl₃ (near the surface, with no covalent bond to it) + Cl (on 1 Zn), in a form 1.38 eV above the lowest product found in r²SCAN+rVV10. The barrier to that one wasn't calculated.", "r²SCAN+rVV10": 0.98, "HSE06-D3(BJ)": 1.27, "rev-vdW-DF2": 0.92, "RPBE": 0.95}, {"member": "bare α-Al₂O₃(0001)", "note": "Its path leads to CCl₃ (near the surface, with no covalent bond to it) + Cl (on 1 Al), in a form 2.31 eV above the lowest product found in r²SCAN+rVV10 (one with other fragments). The barrier to that one wasn't calculated.", "r²SCAN+rVV10": 0.33, "HSE06-D3(BJ)": 0.46, "rev-vdW-DF2": 0.35, "RPBE": 0.42}, {"member": "bare β-Mo₂N(001)", "note": "A path with no barrier was found. "}, {"member": "bare θ-TaN(0001), ending in Ta", "note": "A path with no barrier was found."}], "agreement": {"margin": 0.03, "rev-vdW-DF2 against r²SCAN+rVV10": {"on_each_member's_sign": {"agree": 34, "disagree": 0, "too_close_to_tell": 3}, "on_each_pair's_order": {"agree": 594, "disagree": 11, "too_close_to_tell": 61}, "mean_difference": -0.0308, "mean_absolute_difference_as_percent_of_the_mean_size": 9.1, "mean_absolute_difference_in_changes_between_members_as_percent_of_their_mean_size": 12.5}, "HSE06-D3(BJ) against r²SCAN+rVV10": {"on_each_member's_sign": {"agree": 21, "disagree": 0, "too_close_to_tell": 1}, "on_each_pair's_order": {"agree": 203, "disagree": 11, "too_close_to_tell": 17}, "mean_difference": 0.248, "mean_absolute_difference_as_percent_of_the_mean_size": 39.1, "mean_absolute_difference_in_changes_between_members_as_percent_of_their_mean_size": 44.2}, "RPBE against r²SCAN+rVV10": {"on_each_member's_sign": {"agree": 33, "disagree": 0, "too_close_to_tell": 4}, "on_each_pair's_order": {"agree": 550, "disagree": 47, "too_close_to_tell": 69}, "mean_difference": -0.00811, "mean_absolute_difference_as_percent_of_the_mean_size": 23.9, "mean_absolute_difference_in_changes_between_members_as_percent_of_their_mean_size": 37.6}}}, {"quantity": "the largest rise on the whole way from the reactants to the products, any desorption included, in eV", "methods_and_checks": [{"for": ["a free monolayer of MoS₂, with one top S in 16 missing", "bare 4H-SiC(11-20)", "bare GaP(110)", "bare Ge(100), with buckled dimers (p(2×2))", "bare InP(110)", "bare NiO(100)", "bare Si(100), with buckled dimers (p(2×2))", "bare Si(111), with adatoms and rest atoms (2×2)", "bare amorphous HfO₂", "bare amorphous InGaZnO₄", "bare anatase TiO₂(001)", "bare anatase TiO₂(101)", "bare monoclinic HfO₂(-111)", "bare monoclinic HfO₂(001)", "bare monoclinic WO₃(001)", "bare monoclinic ZrO₂(-111)", "bare monoclinic ZrO₂(001)", "bare rutile TiO₂(110)", "bare tetragonal SrTiO₃(001), SrO-ended", "bare tetragonal SrTiO₃(001), TiO₂-ended", "bare zinc-blende ZnS(110)", "bare α-Al₂O₃(0001)"], "about": "Plane-wave PAW DFT on slabs in the DFT code, with no zero-point terms. A learned potential proposed the structures, r²SCAN+rVV10 converged them, and any other method is a single point on those. This sort of step hasn't been checked against measurements. Where 17 saddles from the same search were set against experiments, mostly for small molecules on silicon and metals, r²SCAN+rVV10's energy from the gas was off by 0.38 eV on average (70% of their mean size), and too low in 16. RPBE has no dispersion term, so can put a state that dispersion binds, as it does a large adsorbed molecule, far too high. The methods' agreement is therefore also counted without it."}, {"for": ["bare Ag(111)", "bare Al(111)", "bare Au(111)", "bare C54-TiSi₂(001)", "bare CoSi₂(111), ending in a Si–Co–Si trilayer", "bare Cu(100)", "bare Cu(110)", "bare Cu(111)", "bare Ir(111)", "bare IrO₂(110)", "bare Mo(110)", "bare Nb(110)", "bare NiSi(010), in the setting Pnma, whose b is the shortest axis", "bare Pt(111)", "bare Re(0001)", "bare Rh(111)", "bare Ru(0001)", "bare Ru(10-10)", "bare RuAl(110)", "bare Ta(110)", "bare TaC(100)", "bare TiC(100)", "bare TiN(100)", "bare TiN(111), ending in Ti", "bare W(110)", "bare WC(0001), ending in W", "bare ZrN(100)", "bare cubic TaN(100), distorted", "bare tetragonal W₂N(001), of the β-Mo₂N type", "bare β-Mo₂N(001)", "bare θ-TaN(0001), ending in Ta"], "about": "Plane-wave PAW DFT on slabs in the DFT code, with no zero-point terms. A learned potential proposed the structures, r²SCAN+rVV10 converged them, and any other method is a single point on those. This sort of step hasn't been checked against measurements. Where 17 saddles from the same search were set against experiments, mostly for small molecules on silicon and metals, r²SCAN+rVV10's energy from the gas was off by 0.38 eV on average (70% of their mean size), and too low in 16. In a related check of 14 measured bonds of H, O, Cl and I atoms to metals, r²SCAN+rVV10 overbound by a mean 12% (28% in the four with a halogen), where RPBE erred by 5%. RPBE has no dispersion term, so can put a state that dispersion binds, as it does a large adsorbed molecule, far too high. The methods' agreement is therefore also counted without it."}, {"for": ["bare Co(0001)", "bare Ni(100)", "bare Ni(111)", "bare Pd(111)", "bare RuO₂(110)", "bare Ti(0001)"], "about": "Plane-wave PAW DFT on slabs in the DFT code, with no zero-point terms. A learned potential proposed the structures, r²SCAN+rVV10 converged them, and any other method is a single point on those. This sort of step hasn't been checked against measurements. Where 17 saddles from the same search were set against experiments, mostly for small molecules on silicon and metals, r²SCAN+rVV10's energy from the gas was off by 0.38 eV on average (70% of their mean size), and too low in 16. In a related check of 14 measured bonds of H, O, Cl and I atoms to metals, r²SCAN+rVV10 overbound by a mean 12% (28% in the four with a halogen), where RPBE erred by 5%. The methods' agreement is therefore also counted without them."}], "members": [{"member": "a free monolayer of MoS₂, with one top S in 16 missing", "note": "Its own record lists a doubt.", "r²SCAN+rVV10": 0.41, "HSE06-D3(BJ)": 0.48, "rev-vdW-DF2": 0.31, "RPBE": 0.98}, {"member": "bare 4H-SiC(11-20)", "note": "Its path leads to CCl₃ (on 1 Si) + Cl (on 1 Si), in a form 2.50 eV above the lowest product found in r²SCAN+rVV10. The barrier to that one wasn't calculated.", "r²SCAN+rVV10": 0.04, "HSE06-D3(BJ)": 0.24, "rev-vdW-DF2": 0.0, "RPBE": 0.2}, {"member": "bare Ag(111)", "r²SCAN+rVV10": 0.18, "rev-vdW-DF2": 0.21, "RPBE": 0.73}, {"member": "bare Al(111)", "note": "Its own record lists a doubt. Its path leads to CCl₃ (near the surface, with no covalent bond to it) + Cl (on 1 Al), in a form 1.56 eV above the lowest product found in r²SCAN+rVV10. The barrier to that one wasn't calculated.", "r²SCAN+rVV10": 0.08, "rev-vdW-DF2": 0.03, "RPBE": 0.33}, {"member": "bare Au(111)", "note": "Its own record lists a doubt. Its path leads to CCl₃ (near the surface, with no covalent bond to it) + Cl (on 3 Au), in a form 0.60 eV above the lowest product found in r²SCAN+rVV10. The barrier to that one wasn't calculated.", "r²SCAN+rVV10": 0.5, "rev-vdW-DF2": 0.53, "RPBE": 1.13}, {"member": "bare C54-TiSi₂(001)", "note": "No saddle was found. Its own record lists a doubt.", "r²SCAN+rVV10": 0.0}, {"member": "bare Co(0001)", "note": "A path with no barrier was found. The rise from the adsorbed complex is unknown. "}, {"member": "bare CoSi₂(111), ending in a Si–Co–Si trilayer", "note": "Its own record lists a doubt. Its path leads to CCl₃ (near the surface, with no covalent bond to it) + Cl (on 1 Co and 1 Si), in a form 1.58 eV above the lowest product found in r²SCAN+rVV10. The barrier to that one wasn't calculated.", "r²SCAN+rVV10": 0.13, "rev-vdW-DF2": 0.17, "RPBE": 0.57}, {"member": "bare Cu(100)", "note": "No saddle was found. ", "r²SCAN+rVV10": 0.0}, {"member": "bare Cu(110)", "note": "No saddle was found. Its own record lists a doubt. ", "r²SCAN+rVV10": 0.0}, {"member": "bare Cu(111)", "note": "Its path leads to CCl₃ (on 3 Cu) + Cl (on 3 Cu), in a form 0.68 eV above the lowest product found in r²SCAN+rVV10. The barrier to that one wasn't calculated.", "r²SCAN+rVV10": 0.06, "rev-vdW-DF2": 0.09, "RPBE": 0.77}, {"member": "bare GaP(110)", "note": "Its path leads to CCl₃ (near the surface, with no covalent bond to it) + Cl (on 1 Ga), in a form 2.04 eV above the lowest product found in r²SCAN+rVV10. The barrier to that one wasn't calculated.", "r²SCAN+rVV10": 0.46, "HSE06-D3(BJ)": 0.74, "rev-vdW-DF2": 0.44, "RPBE": 0.9}, {"member": "bare Ge(100), with buckled dimers (p(2×2))", "note": "Its own record lists a doubt.", "r²SCAN+rVV10": 0.16, "HSE06-D3(BJ)": 0.43, "rev-vdW-DF2": 0.11, "RPBE": 0.34}, {"member": "bare InP(110)", "note": "Its path leads to CCl₃ (near the surface, with no covalent bond to it) + Cl (on 1 In), in a form 2.28 eV above the lowest product found in r²SCAN+rVV10. The barrier to that one wasn't calculated.", "r²SCAN+rVV10": 0.53, "HSE06-D3(BJ)": 0.84, "rev-vdW-DF2": 0.51, "RPBE": 0.92}, {"member": "bare Ir(111)", "note": "Its own record lists a doubt. Its path leads to CCl (on 1 Ir) + Cl (on 1 Ir) + 2 Cl (each on 3 Ir), in a form 1.67 eV above the lowest product found in r²SCAN+rVV10. The barrier to that one wasn't calculated.", "r²SCAN+rVV10": 0.16, "rev-vdW-DF2": 0.17, "RPBE": 1.06}, {"member": "bare IrO₂(110)", "note": "Its own record lists a doubt. Its path leads to CCl₃ (on 1 Ir) + Cl (on 1 Ir), in a form 3.08 eV above the lowest product found in r²SCAN+rVV10 (one with other fragments). The barrier to that one wasn't calculated.", "r²SCAN+rVV10": 0.2, "rev-vdW-DF2": 0.21, "RPBE": 0.06}, {"member": "bare Mo(110)", "note": "No saddle was found. Its own record lists a doubt.", "r²SCAN+rVV10": 0.0}, {"member": "bare Nb(110)", "note": "No saddle was found. Its own record lists a doubt.", "r²SCAN+rVV10": 0.0}, {"member": "bare Ni(100)", "note": "No saddle was found. Its own record lists a doubt.", "r²SCAN+rVV10": 0.0}, {"member": "bare Ni(111)", "note": "No saddle was found. ", "r²SCAN+rVV10": 0.0}, {"member": "bare NiO(100)", "note": "Its own record lists a doubt. Its path leads to CCl₃ (on 2 Ni) + Cl (on 1 Ni), in a form 1.56 eV above the lowest product found in r²SCAN+rVV10. The barrier to that one wasn't calculated.", "r²SCAN+rVV10": 0.61, "HSE06-D3(BJ)": 1.46, "rev-vdW-DF2": 0.27, "RPBE": 0.78}, {"member": "bare NiSi(010), in the setting Pnma, whose b is the shortest axis", "note": "Its own record lists a doubt. Its path leads to CCl₂ (on 2 Ni) + 2 Cl (each on 1 Si), in a form 1.40 eV above the lowest product found in r²SCAN+rVV10. The barrier to that one wasn't calculated.", "r²SCAN+rVV10": 0.12, "rev-vdW-DF2": 0.12, "RPBE": 0.38}, {"member": "bare Pd(111)", "note": "Its own record lists a doubt. Its path leads to CCl₃ (on 2 Pd) + Cl (on 3 Pd), in a form 1.57 eV above the lowest product found in r²SCAN+rVV10. The barrier to that one wasn't calculated.", "r²SCAN+rVV10": 0.12, "rev-vdW-DF2": 0.1, "RPBE": 0.65}, {"member": "bare Pt(111)", "note": "Its own record lists a doubt. Its path leads to CCl₃ (near the surface, with no covalent bond to it) + Cl (on 1 Pt), in a form 1.91 eV above the lowest product found in r²SCAN+rVV10. The barrier to that one wasn't calculated.", "r²SCAN+rVV10": 0.25, "rev-vdW-DF2": 0.3, "RPBE": 0.87}, {"member": "bare Re(0001)", "note": "Its path leads to CCl₃ (on 2 Re) + Cl (on 3 Re), in a form 1.46 eV above the lowest product found in r²SCAN+rVV10. The barrier to that one wasn't calculated.", "r²SCAN+rVV10": 0.06, "rev-vdW-DF2": 0.04, "RPBE": 0.12}, {"member": "bare Rh(111)", "note": "Its own record lists a doubt. Its path leads to CCl₃ (on 2 Rh) + Cl (on 3 Rh), in a form 3.64 eV above the lowest product found in r²SCAN+rVV10 (one with other fragments). The barrier to that one wasn't calculated.", "r²SCAN+rVV10": 0.07, "rev-vdW-DF2": 0.06, "RPBE": 0.55}, {"member": "bare Ru(0001)", "note": "A path with no barrier was found. The rise from the adsorbed complex is unknown. "}, {"member": "bare Ru(10-10)", "note": "A path with no barrier was found. The rise from the adsorbed complex is unknown."}, {"member": "bare RuAl(110)", "note": "Its own record lists a doubt. Its path leads to CCl₃ (on 1 Ru) + Cl (on 1 Ru), in a form 2.19 eV above the lowest product found in r²SCAN+rVV10. The barrier to that one wasn't calculated.", "r²SCAN+rVV10": 0.16, "rev-vdW-DF2": 0.25, "RPBE": 0.1}, {"member": "bare RuO₂(110)", "note": "Its own record lists a doubt. Its path leads to CCl₃ (on 1 Ru) + Cl (on 1 Ru), in a form 2.83 eV above the lowest product found in r²SCAN+rVV10 (one with other fragments). The barrier to that one wasn't calculated.", "r²SCAN+rVV10": 0.3, "rev-vdW-DF2": 0.34, "RPBE": 0.47}, {"member": "bare Si(100), with buckled dimers (p(2×2))", "note": "Its own record lists a doubt.", "r²SCAN+rVV10": 0.0, "HSE06-D3(BJ)": 0.06, "rev-vdW-DF2": 0.0, "RPBE": 0.16}, {"member": "bare Si(111), with adatoms and rest atoms (2×2)", "note": "Its own record lists a doubt.", "r²SCAN+rVV10": 0.2, "HSE06-D3(BJ)": 0.43, "rev-vdW-DF2": 0.15, "RPBE": 0.28}, {"member": "bare Ta(110)", "note": "No saddle was found. Its own record lists a doubt.", "r²SCAN+rVV10": 0.0}, {"member": "bare TaC(100)", "note": "No saddle was found. Its own record lists a doubt. ", "r²SCAN+rVV10": 0.0}, {"member": "bare Ti(0001)", "note": "No saddle was found. Its own record lists a doubt.", "r²SCAN+rVV10": 0.0}, {"member": "bare TiC(100)", "note": "Its path leads to CCl₃ (on 2 Ti) + Cl (on 1 Ti), in a form 2.40 eV above the lowest product found in r²SCAN+rVV10 (one with other fragments). The barrier to that one wasn't calculated.", "r²SCAN+rVV10": 0.39, "rev-vdW-DF2": 0.37, "RPBE": 0.72}, {"member": "bare TiN(100)", "note": "No saddle was found. Its own record lists a doubt. ", "r²SCAN+rVV10": 0.0}, {"member": "bare TiN(111), ending in Ti", "note": "No saddle was found. Its own record lists a doubt.", "r²SCAN+rVV10": 0.0}, {"member": "bare W(110)", "note": "No saddle was found. Its own record lists a doubt.", "r²SCAN+rVV10": 0.0}, {"member": "bare WC(0001), ending in W", "note": "A path with no barrier was found. The rise from the adsorbed complex is unknown."}, {"member": "bare ZrN(100)", "note": "No saddle was found. Its own record lists a doubt. ", "r²SCAN+rVV10": 0.0}, {"member": "bare amorphous HfO₂", "note": "Its own record lists a doubt. Its path leads to CCl₃ (near the surface, with no covalent bond to it) + Cl (on 1 Hf), in a form 2.98 eV above the lowest product found in r²SCAN+rVV10. The barrier to that one wasn't calculated.", "r²SCAN+rVV10": 0.49, "HSE06-D3(BJ)": 0.72, "rev-vdW-DF2": 0.45, "RPBE": 0.67}, {"member": "bare amorphous InGaZnO₄", "note": "Its own record lists a doubt. Its saddle is very loose, or another motion's.", "r²SCAN+rVV10": 0.44, "HSE06-D3(BJ)": 0.62, "rev-vdW-DF2": 0.4, "RPBE": 0.42}, {"member": "bare anatase TiO₂(001)", "note": "Its own record lists a doubt. Its saddle is very loose, or another motion's. Its path leads to CCl₃ (near the surface, with no covalent bond to it) + Cl (on 1 Ti), in a form 3.01 eV above the lowest product found in r²SCAN+rVV10. The barrier to that one wasn't calculated.", "r²SCAN+rVV10": 0.89, "HSE06-D3(BJ)": 0.84, "rev-vdW-DF2": 0.85, "RPBE": 0.82}, {"member": "bare anatase TiO₂(101)", "note": "Its own record lists a doubt. Its saddle is very loose, or another motion's. Its path leads to CCl₃ (near the surface, with no covalent bond to it) + Cl (on 1 Ti), in a form 2.23 eV above the lowest product found in r²SCAN+rVV10. The barrier to that one wasn't calculated.", "r²SCAN+rVV10": 1.23, "HSE06-D3(BJ)": 1.43, "rev-vdW-DF2": 1.21, "RPBE": 1.74}, {"member": "bare cubic TaN(100), distorted", "note": "No saddle was found. Its own record lists a doubt. ", "r²SCAN+rVV10": 0.0}, {"member": "bare monoclinic HfO₂(-111)", "note": "Its own record lists a doubt. Its saddle is very loose, or another motion's. Its path leads to CCl₃ (near the surface, with no covalent bond to it) + Cl (on 1 Hf), in a form 3.35 eV above the lowest product found in r²SCAN+rVV10. The barrier to that one wasn't calculated.", "r²SCAN+rVV10": 1.0, "HSE06-D3(BJ)": 1.22, "rev-vdW-DF2": 0.94, "RPBE": 1.4}, {"member": "bare monoclinic HfO₂(001)", "note": "Its path leads to CCl₃ (near the surface, with no covalent bond to it) + Cl (on 2 Hf), in a form 3.94 eV above the lowest product found in r²SCAN+rVV10. The barrier to that one wasn't calculated.", "r²SCAN+rVV10": 0.53, "HSE06-D3(BJ)": 0.78, "rev-vdW-DF2": 0.52, "RPBE": 1.11}, {"member": "bare monoclinic WO₃(001)", "note": "Its own record lists a doubt. Its saddle is very loose, or another motion's. Its path leads to CCl₃ (near the surface, with no covalent bond to it) + Cl (on 1 W), in a form 1.33 eV above the lowest product found in r²SCAN+rVV10. The barrier to that one wasn't calculated.", "r²SCAN+rVV10": 1.21, "HSE06-D3(BJ)": 1.57, "rev-vdW-DF2": 1.14, "RPBE": 1.77}, {"member": "bare monoclinic ZrO₂(-111)", "note": "Its path leads to CCl₃ (near the surface, with no covalent bond to it) + Cl (on 1 Zr), in a form 3.45 eV above the lowest product found in r²SCAN+rVV10. The barrier to that one wasn't calculated.", "r²SCAN+rVV10": 1.07, "HSE06-D3(BJ)": 1.3, "rev-vdW-DF2": 1.01, "RPBE": 1.46}, {"member": "bare monoclinic ZrO₂(001)", "note": "Its own record lists a doubt. Its saddle is very loose, or another motion's. Its path leads to CCl₃ (near the surface, with no covalent bond to it) + Cl (on 2 Zr), in a form 3.92 eV above the lowest product found in r²SCAN+rVV10. The barrier to that one wasn't calculated.", "r²SCAN+rVV10": 0.65, "HSE06-D3(BJ)": 0.93, "rev-vdW-DF2": 0.62, "RPBE": 1.21}, {"member": "bare rutile TiO₂(110)", "note": "Its own record lists a doubt. Its saddle is very loose, or another motion's.", "r²SCAN+rVV10": 1.13, "HSE06-D3(BJ)": 1.32, "rev-vdW-DF2": 1.08, "RPBE": 1.49}, {"member": "bare tetragonal SrTiO₃(001), SrO-ended", "note": "Its own record lists a doubt. Its saddle is very loose, or another motion's. Its path leads to CCl₃ (on 2 Sr) + Cl (on 1 O and 2 Sr), in a form 4.09 eV above the lowest product found in r²SCAN+rVV10. The barrier to that one wasn't calculated. ", "r²SCAN+rVV10": 0.92, "HSE06-D3(BJ)": 0.9, "rev-vdW-DF2": 0.97, "RPBE": 0.88, "ωB97M-V": 0.83}, {"member": "bare tetragonal SrTiO₃(001), TiO₂-ended", "note": "Its own record lists a doubt. Its saddle is very loose, or another motion's. Its path leads to CCl₃ (on 2 Ti) + Cl (on 1 Ti), in a form 3.11 eV above the lowest product found in r²SCAN+rVV10. The barrier to that one wasn't calculated.", "r²SCAN+rVV10": 1.06, "HSE06-D3(BJ)": 1.76, "rev-vdW-DF2": 1.0, "RPBE": 1.11}, {"member": "bare tetragonal W₂N(001), of the β-Mo₂N type", "note": "No saddle was found. Its own record lists a doubt.", "r²SCAN+rVV10": 0.0}, {"member": "bare zinc-blende ZnS(110)", "note": "Its own record lists a doubt. Its saddle is very loose, or another motion's. Its path leads to CCl₃ (near the surface, with no covalent bond to it) + Cl (on 1 Zn), in a form 1.38 eV above the lowest product found in r²SCAN+rVV10. The barrier to that one wasn't calculated.", "r²SCAN+rVV10": 0.98, "HSE06-D3(BJ)": 1.27, "rev-vdW-DF2": 0.92, "RPBE": 1.35}, {"member": "bare α-Al₂O₃(0001)", "note": "Its path leads to CCl₃ (near the surface, with no covalent bond to it) + Cl (on 1 Al), in a form 2.31 eV above the lowest product found in r²SCAN+rVV10 (one with other fragments). The barrier to that one wasn't calculated.", "r²SCAN+rVV10": 0.33, "HSE06-D3(BJ)": 0.46, "rev-vdW-DF2": 0.35, "RPBE": 0.53}, {"member": "bare β-Mo₂N(001)", "note": "No saddle was found. Its own record lists a doubt. ", "r²SCAN+rVV10": 0.0}, {"member": "bare θ-TaN(0001), ending in Ta", "note": "No saddle was found. Its own record lists a doubt.", "r²SCAN+rVV10": 0.0}], "agreement": {"margin": 0.03, "rev-vdW-DF2 against r²SCAN+rVV10": {"on_each_member's_sign": {"agree": 34, "disagree": 0, "too_close_to_tell": 3}, "on_each_pair's_order": {"agree": 595, "disagree": 14, "too_close_to_tell": 57}, "mean_difference": -0.0238, "mean_absolute_difference_as_percent_of_the_mean_size": 9.8, "mean_absolute_difference_in_changes_between_members_as_percent_of_their_mean_size": 14.5}, "HSE06-D3(BJ) against r²SCAN+rVV10": {"on_each_member's_sign": {"agree": 21, "disagree": 0, "too_close_to_tell": 1}, "on_each_pair's_order": {"agree": 203, "disagree": 11, "too_close_to_tell": 17}, "mean_difference": 0.248, "mean_absolute_difference_as_percent_of_the_mean_size": 39.1, "mean_absolute_difference_in_changes_between_members_as_percent_of_their_mean_size": 44.2}, "RPBE against r²SCAN+rVV10": {"on_each_member's_sign": {"agree": 36, "disagree": 0, "too_close_to_tell": 1}, "on_each_pair's_order": {"agree": 516, "disagree": 99, "too_close_to_tell": 51}, "mean_difference": 0.322, "mean_absolute_difference_as_percent_of_the_mean_size": 73.4, "mean_absolute_difference_in_changes_between_members_as_percent_of_their_mean_size": 66.9}}}, {"quantity": "the saddle's energy from the gas, in eV", "methods_and_checks": [{"for": ["a free monolayer of MoS₂, with one top S in 16 missing", "bare 4H-SiC(11-20)", "bare GaP(110)", "bare Ge(100), with buckled dimers (p(2×2))", "bare InP(110)", "bare NiO(100)", "bare Si(100), with buckled dimers (p(2×2))", "bare Si(111), with adatoms and rest atoms (2×2)", "bare amorphous HfO₂", "bare amorphous InGaZnO₄", "bare anatase TiO₂(001)", "bare anatase TiO₂(101)", "bare monoclinic HfO₂(-111)", "bare monoclinic HfO₂(001)", "bare monoclinic WO₃(001)", "bare monoclinic ZrO₂(-111)", "bare monoclinic ZrO₂(001)", "bare rutile TiO₂(110)", "bare tetragonal SrTiO₃(001), SrO-ended", "bare tetragonal SrTiO₃(001), TiO₂-ended", "bare zinc-blende ZnS(110)", "bare α-Al₂O₃(0001)"], "about": "Plane-wave PAW DFT on slabs in the DFT code, with no zero-point terms. A learned potential proposed the structures, r²SCAN+rVV10 converged them, and any other method is a single point on those. This sort of step hasn't been checked against measurements. Where 17 saddles from the same search were set against experiments, mostly for small molecules on silicon and metals, r²SCAN+rVV10's energy from the gas was off by 0.38 eV on average (70% of their mean size), and too low in 16. RPBE has no dispersion term, so can put a state that dispersion binds, as it does a large adsorbed molecule, far too high. The methods' agreement is therefore also counted without it."}, {"for": ["bare Ag(111)", "bare Al(111)", "bare Au(111)", "bare C54-TiSi₂(001)", "bare CoSi₂(111), ending in a Si–Co–Si trilayer", "bare Cu(100)", "bare Cu(110)", "bare Cu(111)", "bare Ir(111)", "bare IrO₂(110)", "bare Mo(110)", "bare Nb(110)", "bare NiSi(010), in the setting Pnma, whose b is the shortest axis", "bare Pt(111)", "bare Re(0001)", "bare Rh(111)", "bare Ru(0001)", "bare Ru(10-10)", "bare RuAl(110)", "bare Ta(110)", "bare TaC(100)", "bare TiC(100)", "bare TiN(100)", "bare TiN(111), ending in Ti", "bare W(110)", "bare WC(0001), ending in W", "bare ZrN(100)", "bare cubic TaN(100), distorted", "bare tetragonal W₂N(001), of the β-Mo₂N type", "bare β-Mo₂N(001)", "bare θ-TaN(0001), ending in Ta"], "about": "Plane-wave PAW DFT on slabs in the DFT code, with no zero-point terms. A learned potential proposed the structures, r²SCAN+rVV10 converged them, and any other method is a single point on those. This sort of step hasn't been checked against measurements. Where 17 saddles from the same search were set against experiments, mostly for small molecules on silicon and metals, r²SCAN+rVV10's energy from the gas was off by 0.38 eV on average (70% of their mean size), and too low in 16. In a related check of 14 measured bonds of H, O, Cl and I atoms to metals, r²SCAN+rVV10 overbound by a mean 12% (28% in the four with a halogen), where RPBE erred by 5%. RPBE has no dispersion term, so can put a state that dispersion binds, as it does a large adsorbed molecule, far too high. The methods' agreement is therefore also counted without it."}, {"for": ["bare Co(0001)", "bare Ni(100)", "bare Ni(111)", "bare Pd(111)", "bare RuO₂(110)", "bare Ti(0001)"], "about": "Plane-wave PAW DFT on slabs in the DFT code, with no zero-point terms. A learned potential proposed the structures, r²SCAN+rVV10 converged them, and any other method is a single point on those. This sort of step hasn't been checked against measurements. Where 17 saddles from the same search were set against experiments, mostly for small molecules on silicon and metals, r²SCAN+rVV10's energy from the gas was off by 0.38 eV on average (70% of their mean size), and too low in 16. In a related check of 14 measured bonds of H, O, Cl and I atoms to metals, r²SCAN+rVV10 overbound by a mean 12% (28% in the four with a halogen), where RPBE erred by 5%. The methods' agreement is therefore also counted without them."}], "members": [{"member": "a free monolayer of MoS₂, with one top S in 16 missing", "note": "Its own record lists a doubt.", "r²SCAN+rVV10": 0.0, "HSE06-D3(BJ)": -0.1, "rev-vdW-DF2": -0.07, "RPBE": 0.98}, {"member": "bare 4H-SiC(11-20)", "note": "Its path leads to CCl₃ (on 1 Si) + Cl (on 1 Si), in a form 2.50 eV above the lowest product found in r²SCAN+rVV10. The barrier to that one wasn't calculated.", "r²SCAN+rVV10": -0.82, "HSE06-D3(BJ)": -0.69, "rev-vdW-DF2": -0.83, "RPBE": 0.2}, {"member": "bare Ag(111)", "r²SCAN+rVV10": -0.36, "rev-vdW-DF2": -0.16, "RPBE": 0.73}, {"member": "bare Al(111)", "note": "Its own record lists a doubt. Its path leads to CCl₃ (near the surface, with no covalent bond to it) + Cl (on 1 Al), in a form 1.56 eV above the lowest product found in r²SCAN+rVV10. The barrier to that one wasn't calculated.", "r²SCAN+rVV10": -0.29, "rev-vdW-DF2": -0.34, "RPBE": 0.33}, {"member": "bare Au(111)", "note": "Its own record lists a doubt. Its path leads to CCl₃ (near the surface, with no covalent bond to it) + Cl (on 3 Au), in a form 0.60 eV above the lowest product found in r²SCAN+rVV10. The barrier to that one wasn't calculated.", "r²SCAN+rVV10": -0.06, "rev-vdW-DF2": 0.14, "RPBE": 1.13}, {"member": "bare C54-TiSi₂(001)", "note": "A path with no barrier was found."}, {"member": "bare Co(0001)", "note": "A path with no barrier was found. "}, {"member": "bare CoSi₂(111), ending in a Si–Co–Si trilayer", "note": "Its own record lists a doubt. Its path leads to CCl₃ (near the surface, with no covalent bond to it) + Cl (on 1 Co and 1 Si), in a form 1.58 eV above the lowest product found in r²SCAN+rVV10. The barrier to that one wasn't calculated.", "r²SCAN+rVV10": -0.28, "rev-vdW-DF2": -0.2, "RPBE": 0.57}, {"member": "bare Cu(100)", "note": "A path with no barrier was found. "}, {"member": "bare Cu(110)", "note": "A path with no barrier was found. "}, {"member": "bare Cu(111)", "note": "Its path leads to CCl₃ (on 3 Cu) + Cl (on 3 Cu), in a form 0.68 eV above the lowest product found in r²SCAN+rVV10. The barrier to that one wasn't calculated.", "r²SCAN+rVV10": -0.5, "rev-vdW-DF2": -0.26, "RPBE": 0.77}, {"member": "bare GaP(110)", "note": "Its path leads to CCl₃ (near the surface, with no covalent bond to it) + Cl (on 1 Ga), in a form 2.04 eV above the lowest product found in r²SCAN+rVV10. The barrier to that one wasn't calculated.", "r²SCAN+rVV10": -0.02, "HSE06-D3(BJ)": 0.17, "rev-vdW-DF2": 0.02, "RPBE": 0.9}, {"member": "bare Ge(100), with buckled dimers (p(2×2))", "note": "Its own record lists a doubt.", "r²SCAN+rVV10": -0.31, "HSE06-D3(BJ)": -0.14, "rev-vdW-DF2": -0.3, "RPBE": 0.34}, {"member": "bare InP(110)", "note": "Its path leads to CCl₃ (near the surface, with no covalent bond to it) + Cl (on 1 In), in a form 2.28 eV above the lowest product found in r²SCAN+rVV10. The barrier to that one wasn't calculated.", "r²SCAN+rVV10": 0.05, "HSE06-D3(BJ)": 0.26, "rev-vdW-DF2": 0.1, "RPBE": 0.92}, {"member": "bare Ir(111)", "note": "Its own record lists a doubt. Its path leads to CCl (on 1 Ir) + Cl (on 1 Ir) + 2 Cl (each on 3 Ir), in a form 1.67 eV above the lowest product found in r²SCAN+rVV10. The barrier to that one wasn't calculated.", "r²SCAN+rVV10": -0.75, "rev-vdW-DF2": -0.37, "RPBE": 1.06}, {"member": "bare IrO₂(110)", "note": "Its own record lists a doubt. Its path leads to CCl₃ (on 1 Ir) + Cl (on 1 Ir), in a form 3.08 eV above the lowest product found in r²SCAN+rVV10 (one with other fragments). The barrier to that one wasn't calculated.", "r²SCAN+rVV10": -1.76, "rev-vdW-DF2": -1.46, "RPBE": -0.12}, {"member": "bare Mo(110)", "note": "A path with no barrier was found."}, {"member": "bare Nb(110)", "note": "A path with no barrier was found."}, {"member": "bare Ni(100)", "note": "A path with no barrier was found."}, {"member": "bare Ni(111)", "note": "A path with no barrier was found. "}, {"member": "bare NiO(100)", "note": "Its own record lists a doubt. Its path leads to CCl₃ (on 2 Ni) + Cl (on 1 Ni), in a form 1.56 eV above the lowest product found in r²SCAN+rVV10. The barrier to that one wasn't calculated.", "r²SCAN+rVV10": -0.24, "HSE06-D3(BJ)": 0.74, "rev-vdW-DF2": -0.42, "RPBE": 0.78}, {"member": "bare NiSi(010), in the setting Pnma, whose b is the shortest axis", "note": "Its own record lists a doubt. Its path leads to CCl₂ (on 2 Ni) + 2 Cl (each on 1 Si), in a form 1.40 eV above the lowest product found in r²SCAN+rVV10. The barrier to that one wasn't calculated.", "r²SCAN+rVV10": -0.64, "rev-vdW-DF2": -0.5, "RPBE": 0.38}, {"member": "bare Pd(111)", "note": "Its own record lists a doubt. Its path leads to CCl₃ (on 2 Pd) + Cl (on 3 Pd), in a form 1.57 eV above the lowest product found in r²SCAN+rVV10. The barrier to that one wasn't calculated.", "r²SCAN+rVV10": -0.91, "rev-vdW-DF2": -0.62, "RPBE": 0.65}, {"member": "bare Pt(111)", "note": "Its own record lists a doubt. Its path leads to CCl₃ (near the surface, with no covalent bond to it) + Cl (on 1 Pt), in a form 1.91 eV above the lowest product found in r²SCAN+rVV10. The barrier to that one wasn't calculated.", "r²SCAN+rVV10": -0.52, "rev-vdW-DF2": -0.28, "RPBE": 0.87}, {"member": "bare Re(0001)", "note": "Its path leads to CCl₃ (on 2 Re) + Cl (on 3 Re), in a form 1.46 eV above the lowest product found in r²SCAN+rVV10. The barrier to that one wasn't calculated.", "r²SCAN+rVV10": -1.48, "rev-vdW-DF2": -1.22, "RPBE": 0.12}, {"member": "bare Rh(111)", "note": "Its own record lists a doubt. Its path leads to CCl₃ (on 2 Rh) + Cl (on 3 Rh), in a form 3.64 eV above the lowest product found in r²SCAN+rVV10 (one with other fragments). The barrier to that one wasn't calculated.", "r²SCAN+rVV10": -1.21, "rev-vdW-DF2": -0.89, "RPBE": 0.55}, {"member": "bare Ru(0001)", "note": "A path with no barrier was found. "}, {"member": "bare Ru(10-10)", "note": "A path with no barrier was found."}, {"member": "bare RuAl(110)", "note": "Its own record lists a doubt. Its path leads to CCl₃ (on 1 Ru) + Cl (on 1 Ru), in a form 2.19 eV above the lowest product found in r²SCAN+rVV10. The barrier to that one wasn't calculated.", "r²SCAN+rVV10": -1.28, "rev-vdW-DF2": -1.12, "RPBE": -0.1}, {"member": "bare RuO₂(110)", "note": "Its own record lists a doubt. Its path leads to CCl₃ (on 1 Ru) + Cl (on 1 Ru), in a form 2.83 eV above the lowest product found in r²SCAN+rVV10 (one with other fragments). The barrier to that one wasn't calculated.", "r²SCAN+rVV10": -0.9, "rev-vdW-DF2": -0.82, "RPBE": 0.47}, {"member": "bare Si(100), with buckled dimers (p(2×2))", "note": "Its own record lists a doubt.", "r²SCAN+rVV10": -0.54, "HSE06-D3(BJ)": -0.38, "rev-vdW-DF2": -0.54, "RPBE": 0.15}, {"member": "bare Si(111), with adatoms and rest atoms (2×2)", "note": "Its own record lists a doubt.", "r²SCAN+rVV10": -0.4, "HSE06-D3(BJ)": -0.28, "rev-vdW-DF2": -0.45, "RPBE": 0.28}, {"member": "bare Ta(110)", "note": "A path with no barrier was found."}, {"member": "bare TaC(100)", "note": "A path with no barrier was found. "}, {"member": "bare Ti(0001)", "note": "A path with no barrier was found."}, {"member": "bare TiC(100)", "note": "Its path leads to CCl₃ (on 2 Ti) + Cl (on 1 Ti), in a form 2.40 eV above the lowest product found in r²SCAN+rVV10 (one with other fragments). The barrier to that one wasn't calculated.", "r²SCAN+rVV10": -0.33, "rev-vdW-DF2": -0.26, "RPBE": 0.72}, {"member": "bare TiN(100)", "note": "A path with no barrier was found. "}, {"member": "bare TiN(111), ending in Ti", "note": "A path with no barrier was found."}, {"member": "bare W(110)", "note": "A path with no barrier was found."}, {"member": "bare WC(0001), ending in W", "note": "A path with no barrier was found."}, {"member": "bare ZrN(100)", "note": "A path with no barrier was found. "}, {"member": "bare amorphous HfO₂", "note": "Its own record lists a doubt. Its path leads to CCl₃ (near the surface, with no covalent bond to it) + Cl (on 1 Hf), in a form 2.98 eV above the lowest product found in r²SCAN+rVV10. The barrier to that one wasn't calculated.", "r²SCAN+rVV10": -0.41, "HSE06-D3(BJ)": -0.25, "rev-vdW-DF2": -0.28, "RPBE": 0.67}, {"member": "bare amorphous InGaZnO₄", "note": "Its own record lists a doubt. Its saddle is very loose, or another motion's.", "r²SCAN+rVV10": -0.6, "HSE06-D3(BJ)": -0.35, "rev-vdW-DF2": -0.39, "RPBE": 0.42}, {"member": "bare anatase TiO₂(001)", "note": "Its own record lists a doubt. Its saddle is very loose, or another motion's. Its path leads to CCl₃ (near the surface, with no covalent bond to it) + Cl (on 1 Ti), in a form 3.01 eV above the lowest product found in r²SCAN+rVV10. The barrier to that one wasn't calculated.", "r²SCAN+rVV10": 0.29, "HSE06-D3(BJ)": 0.15, "rev-vdW-DF2": 0.37, "RPBE": 0.82}, {"member": "bare anatase TiO₂(101)", "note": "Its own record lists a doubt. Its saddle is very loose, or another motion's. Its path leads to CCl₃ (near the surface, with no covalent bond to it) + Cl (on 1 Ti), in a form 2.23 eV above the lowest product found in r²SCAN+rVV10. The barrier to that one wasn't calculated.", "r²SCAN+rVV10": 0.63, "HSE06-D3(BJ)": 0.76, "rev-vdW-DF2": 0.75, "RPBE": 1.74}, {"member": "bare cubic TaN(100), distorted", "note": "A path with no barrier was found. "}, {"member": "bare monoclinic HfO₂(-111)", "note": "Its own record lists a doubt. Its saddle is very loose, or another motion's. Its path leads to CCl₃ (near the surface, with no covalent bond to it) + Cl (on 1 Hf), in a form 3.35 eV above the lowest product found in r²SCAN+rVV10. The barrier to that one wasn't calculated.", "r²SCAN+rVV10": 0.14, "HSE06-D3(BJ)": 0.35, "rev-vdW-DF2": 0.28, "RPBE": 1.29}, {"member": "bare monoclinic HfO₂(001)", "note": "Its path leads to CCl₃ (near the surface, with no covalent bond to it) + Cl (on 2 Hf), in a form 3.94 eV above the lowest product found in r²SCAN+rVV10. The barrier to that one wasn't calculated.", "r²SCAN+rVV10": -0.16, "HSE06-D3(BJ)": 0.1, "rev-vdW-DF2": 0.01, "RPBE": 1.08}, {"member": "bare monoclinic WO₃(001)", "note": "Its own record lists a doubt. Its saddle is very loose, or another motion's. Its path leads to CCl₃ (near the surface, with no covalent bond to it) + Cl (on 1 W), in a form 1.33 eV above the lowest product found in r²SCAN+rVV10. The barrier to that one wasn't calculated.", "r²SCAN+rVV10": 0.64, "HSE06-D3(BJ)": 0.97, "rev-vdW-DF2": 0.73, "RPBE": 1.77}, {"member": "bare monoclinic ZrO₂(-111)", "note": "Its path leads to CCl₃ (near the surface, with no covalent bond to it) + Cl (on 1 Zr), in a form 3.45 eV above the lowest product found in r²SCAN+rVV10. The barrier to that one wasn't calculated.", "r²SCAN+rVV10": 0.25, "HSE06-D3(BJ)": 0.42, "rev-vdW-DF2": 0.35, "RPBE": 1.36}, {"member": "bare monoclinic ZrO₂(001)", "note": "Its own record lists a doubt. Its saddle is very loose, or another motion's. Its path leads to CCl₃ (near the surface, with no covalent bond to it) + Cl (on 2 Zr), in a form 3.92 eV above the lowest product found in r²SCAN+rVV10. The barrier to that one wasn't calculated.", "r²SCAN+rVV10": 0.01, "HSE06-D3(BJ)": 0.26, "rev-vdW-DF2": 0.14, "RPBE": 1.21}, {"member": "bare rutile TiO₂(110)", "note": "Its own record lists a doubt. Its saddle is very loose, or another motion's.", "r²SCAN+rVV10": 0.41, "HSE06-D3(BJ)": 0.5, "rev-vdW-DF2": 0.5, "RPBE": 1.49}, {"member": "bare tetragonal SrTiO₃(001), SrO-ended", "note": "Its own record lists a doubt. Its saddle is very loose, or another motion's. Its path leads to CCl₃ (on 2 Sr) + Cl (on 1 O and 2 Sr), in a form 4.09 eV above the lowest product found in r²SCAN+rVV10. The barrier to that one wasn't calculated. ", "r²SCAN+rVV10": 0.18, "HSE06-D3(BJ)": 0.08, "rev-vdW-DF2": 0.31, "RPBE": 0.9, "ωB97M-V": 0.32}, {"member": "bare tetragonal SrTiO₃(001), TiO₂-ended", "note": "Its own record lists a doubt. Its saddle is very loose, or another motion's. Its path leads to CCl₃ (on 2 Ti) + Cl (on 1 Ti), in a form 3.11 eV above the lowest product found in r²SCAN+rVV10. The barrier to that one wasn't calculated.", "r²SCAN+rVV10": 0.36, "HSE06-D3(BJ)": 0.94, "rev-vdW-DF2": 0.45, "RPBE": 1.05}, {"member": "bare tetragonal W₂N(001), of the β-Mo₂N type", "note": "A path with no barrier was found."}, {"member": "bare zinc-blende ZnS(110)", "note": "Its own record lists a doubt. Its saddle is very loose, or another motion's. Its path leads to CCl₃ (near the surface, with no covalent bond to it) + Cl (on 1 Zn), in a form 1.38 eV above the lowest product found in r²SCAN+rVV10. The barrier to that one wasn't calculated.", "r²SCAN+rVV10": 0.47, "HSE06-D3(BJ)": 0.69, "rev-vdW-DF2": 0.5, "RPBE": 1.35}, {"member": "bare α-Al₂O₃(0001)", "note": "Its path leads to CCl₃ (near the surface, with no covalent bond to it) + Cl (on 1 Al), in a form 2.31 eV above the lowest product found in r²SCAN+rVV10 (one with other fragments). The barrier to that one wasn't calculated.", "r²SCAN+rVV10": -0.41, "HSE06-D3(BJ)": -0.38, "rev-vdW-DF2": -0.27, "RPBE": 0.53}, {"member": "bare β-Mo₂N(001)", "note": "A path with no barrier was found. "}, {"member": "bare θ-TaN(0001), ending in Ta", "note": "A path with no barrier was found."}], "agreement": {"margin": 0.03, "rev-vdW-DF2 against r²SCAN+rVV10": {"on_each_member's_sign": {"agree": 32, "disagree": 1, "too_close_to_tell": 4}, "on_each_pair's_order": {"agree": 597, "disagree": 33, "too_close_to_tell": 36}, "mean_difference": 0.118, "mean_absolute_difference_as_percent_of_the_mean_size": 27.2, "mean_absolute_difference_in_changes_between_members_as_percent_of_their_mean_size": 20.6}, "HSE06-D3(BJ) against r²SCAN+rVV10": {"on_each_member's_sign": {"agree": 17, "disagree": 2, "too_close_to_tell": 3}, "on_each_pair's_order": {"agree": 193, "disagree": 23, "too_close_to_tell": 15}, "mean_difference": 0.195, "mean_absolute_difference_as_percent_of_the_mean_size": 67.8, "mean_absolute_difference_in_changes_between_members_as_percent_of_their_mean_size": 47.3}, "RPBE against r²SCAN+rVV10": {"on_each_member's_sign": {"agree": 12, "disagree": 22, "too_close_to_tell": 3}, "on_each_pair's_order": {"agree": 528, "disagree": 108, "too_close_to_tell": 30}, "mean_difference": 1.08, "mean_absolute_difference_as_percent_of_the_mean_size": 215.5, "mean_absolute_difference_in_changes_between_members_as_percent_of_their_mean_size": 55.0}}}, {"quantity": "the adsorption energy, in eV", "methods_and_checks": [{"for": ["a free monolayer of MoS₂, with one top S in 16 missing", "bare 4H-SiC(11-20)", "bare GaP(110)", "bare Ge(100), with buckled dimers (p(2×2))", "bare InP(110)", "bare NiO(100)", "bare Si(111), with adatoms and rest atoms (2×2)", "bare amorphous HfO₂", "bare amorphous InGaZnO₄", "bare anatase TiO₂(001)", "bare anatase TiO₂(101)", "bare monoclinic HfO₂(-111)", "bare monoclinic HfO₂(001)", "bare monoclinic WO₃(001)", "bare monoclinic ZrO₂(-111)", "bare monoclinic ZrO₂(001)", "bare rutile TiO₂(110)", "bare tetragonal SrTiO₃(001), SrO-ended", "bare tetragonal SrTiO₃(001), TiO₂-ended", "bare zinc-blende ZnS(110)", "bare α-Al₂O₃(0001)"], "about": "Plane-wave PAW DFT on slabs in the DFT code, with no zero-point terms. A learned potential proposed the structures, r²SCAN+rVV10 converged them, and any other method is a single point on those. This sort of step hasn't been checked against measurements. Where 17 saddles from the same search were set against experiments, mostly for small molecules on silicon and metals, r²SCAN+rVV10's energy from the gas was off by 0.38 eV on average (70% of their mean size), and too low in 16. RPBE has no dispersion term, so can put a state that dispersion binds, as it does a large adsorbed molecule, far too high. The methods' agreement is therefore also counted without it."}, {"for": ["bare Ag(111)", "bare Al(111)", "bare Au(111)", "bare CoSi₂(111), ending in a Si–Co–Si trilayer", "bare Cu(111)", "bare Ir(111)", "bare IrO₂(110)", "bare NiSi(010), in the setting Pnma, whose b is the shortest axis", "bare Pt(111)", "bare Re(0001)", "bare Rh(111)", "bare Ru(0001)", "bare Ru(10-10)", "bare RuAl(110)", "bare TiC(100)", "bare WC(0001), ending in W"], "about": "Plane-wave PAW DFT on slabs in the DFT code, with no zero-point terms. A learned potential proposed the structures, r²SCAN+rVV10 converged them, and any other method is a single point on those. This sort of step hasn't been checked against measurements. Where 17 saddles from the same search were set against experiments, mostly for small molecules on silicon and metals, r²SCAN+rVV10's energy from the gas was off by 0.38 eV on average (70% of their mean size), and too low in 16. In a related check of 14 measured bonds of H, O, Cl and I atoms to metals, r²SCAN+rVV10 overbound by a mean 12% (28% in the four with a halogen), where RPBE erred by 5%. RPBE has no dispersion term, so can put a state that dispersion binds, as it does a large adsorbed molecule, far too high. The methods' agreement is therefore also counted without it."}, {"for": ["bare Co(0001)", "bare Ni(111)", "bare Pd(111)", "bare RuO₂(110)"], "about": "Plane-wave PAW DFT on slabs in the DFT code, with no zero-point terms. A learned potential proposed the structures, r²SCAN+rVV10 converged them, and any other method is a single point on those. This sort of step hasn't been checked against measurements. Where 17 saddles from the same search were set against experiments, mostly for small molecules on silicon and metals, r²SCAN+rVV10's energy from the gas was off by 0.38 eV on average (70% of their mean size), and too low in 16. In a related check of 14 measured bonds of H, O, Cl and I atoms to metals, r²SCAN+rVV10 overbound by a mean 12% (28% in the four with a halogen), where RPBE erred by 5%. The methods' agreement is therefore also counted without them."}], "members": [{"member": "a free monolayer of MoS₂, with one top S in 16 missing", "note": "Its own record lists a doubt.", "r²SCAN+rVV10": -0.4, "HSE06-D3(BJ)": -0.58, "rev-vdW-DF2": -0.38, "RPBE": 0.27}, {"member": "bare 4H-SiC(11-20)", "r²SCAN+rVV10": -0.87, "HSE06-D3(BJ)": -0.93, "rev-vdW-DF2": -0.84, "RPBE": 0.18}, {"member": "bare Ag(111)", "r²SCAN+rVV10": -0.54, "rev-vdW-DF2": -0.37, "RPBE": 0.41}, {"member": "bare Al(111)", "note": "Its own record lists a doubt.", "r²SCAN+rVV10": -0.37, "rev-vdW-DF2": -0.37, "RPBE": 0.17}, {"member": "bare Au(111)", "note": "Its own record lists a doubt.", "r²SCAN+rVV10": -0.56, "rev-vdW-DF2": -0.4, "RPBE": 0.39}, {"member": "bare Co(0001)", "note": "Its own record lists a doubt. ", "r²SCAN+rVV10": -0.95, "rev-vdW-DF2": -0.78, "RPBE": 0.57}, {"member": "bare CoSi₂(111), ending in a Si–Co–Si trilayer", "note": "Its own record lists a doubt.", "r²SCAN+rVV10": -0.41, "rev-vdW-DF2": -0.37, "RPBE": 0.24}, {"member": "bare Cu(111)", "r²SCAN+rVV10": -0.56, "rev-vdW-DF2": -0.35, "RPBE": 0.6}, {"member": "bare GaP(110)", "r²SCAN+rVV10": -0.47, "HSE06-D3(BJ)": -0.57, "rev-vdW-DF2": -0.42, "RPBE": 0.28}, {"member": "bare Ge(100), with buckled dimers (p(2×2))", "note": "Its own record lists a doubt.", "r²SCAN+rVV10": -0.46, "HSE06-D3(BJ)": -0.56, "rev-vdW-DF2": -0.41, "RPBE": 0.31}, {"member": "bare InP(110)", "r²SCAN+rVV10": -0.49, "HSE06-D3(BJ)": -0.58, "rev-vdW-DF2": -0.4, "RPBE": 0.33}, {"member": "bare Ir(111)", "note": "Its own record lists a doubt.", "r²SCAN+rVV10": -0.91, "rev-vdW-DF2": -0.55, "RPBE": 0.93}, {"member": "bare IrO₂(110)", "note": "Its own record lists a doubt. ", "r²SCAN+rVV10": -1.96, "rev-vdW-DF2": -1.63, "RPBE": -0.18}, {"member": "bare Ni(111)", "r²SCAN+rVV10": -1.0, "rev-vdW-DF2": -0.67, "RPBE": 0.72}, {"member": "bare NiO(100)", "note": "Its own record lists a doubt. ", "r²SCAN+rVV10": -0.85, "HSE06-D3(BJ)": -0.72, "rev-vdW-DF2": -0.69, "RPBE": 0.4}, {"member": "bare NiSi(010), in the setting Pnma, whose b is the shortest axis", "note": "Its own record lists a doubt. ", "r²SCAN+rVV10": -0.76, "rev-vdW-DF2": -0.62, "RPBE": 0.27}, {"member": "bare Pd(111)", "note": "Its own record lists a doubt. ", "r²SCAN+rVV10": -1.03, "rev-vdW-DF2": -0.73, "RPBE": 0.57}, {"member": "bare Pt(111)", "note": "Its own record lists a doubt.", "r²SCAN+rVV10": -0.77, "rev-vdW-DF2": -0.53, "RPBE": 0.62}, {"member": "bare Re(0001)", "r²SCAN+rVV10": -1.54, "rev-vdW-DF2": -1.26, "RPBE": 0.11}, {"member": "bare Rh(111)", "note": "Its own record lists a doubt. ", "r²SCAN+rVV10": -1.29, "rev-vdW-DF2": -0.95, "RPBE": 0.51}, {"member": "bare Ru(0001)", "r²SCAN+rVV10": -1.63, "rev-vdW-DF2": -1.33, "RPBE": 0.12}, {"member": "bare Ru(10-10)", "note": "Its own record lists a doubt.", "r²SCAN+rVV10": -1.54, "rev-vdW-DF2": -1.37, "RPBE": -0.25}, {"member": "bare RuAl(110)", "note": "Its own record lists a doubt. ", "r²SCAN+rVV10": -1.44, "rev-vdW-DF2": -1.26, "RPBE": -0.19}, {"member": "bare RuO₂(110)", "note": "Its own record lists a doubt. ", "r²SCAN+rVV10": -1.2, "rev-vdW-DF2": -1.1, "RPBE": 0.25}, {"member": "bare Si(111), with adatoms and rest atoms (2×2)", "note": "Its own record lists a doubt.", "r²SCAN+rVV10": -0.6, "HSE06-D3(BJ)": -0.71, "rev-vdW-DF2": -0.6, "RPBE": 0.21}, {"member": "bare TiC(100)", "r²SCAN+rVV10": -0.72, "rev-vdW-DF2": -0.63, "RPBE": 0.32}, {"member": "bare WC(0001), ending in W", "r²SCAN+rVV10": -1.71, "rev-vdW-DF2": -1.7, "RPBE": -0.36}, {"member": "bare amorphous HfO₂", "note": "Its own record lists a doubt.", "r²SCAN+rVV10": -0.9, "HSE06-D3(BJ)": -0.97, "rev-vdW-DF2": -0.73, "RPBE": 0.28}, {"member": "bare amorphous InGaZnO₄", "note": "Its own record lists a doubt.", "r²SCAN+rVV10": -1.04, "HSE06-D3(BJ)": -0.97, "rev-vdW-DF2": -0.79, "RPBE": 0.16}, {"member": "bare anatase TiO₂(001)", "note": "Its own record lists a doubt.", "r²SCAN+rVV10": -0.61, "HSE06-D3(BJ)": -0.69, "rev-vdW-DF2": -0.48, "RPBE": 0.24}, {"member": "bare anatase TiO₂(101)", "note": "Its own record lists a doubt.", "r²SCAN+rVV10": -0.6, "HSE06-D3(BJ)": -0.68, "rev-vdW-DF2": -0.46, "RPBE": 0.37}, {"member": "bare monoclinic HfO₂(-111)", "note": "Its own record lists a doubt.", "r²SCAN+rVV10": -0.85, "HSE06-D3(BJ)": -0.87, "rev-vdW-DF2": -0.66, "RPBE": 0.38}, {"member": "bare monoclinic HfO₂(001)", "r²SCAN+rVV10": -0.68, "HSE06-D3(BJ)": -0.68, "rev-vdW-DF2": -0.5, "RPBE": 0.38}, {"member": "bare monoclinic WO₃(001)", "note": "Its own record lists a doubt.", "r²SCAN+rVV10": -0.56, "HSE06-D3(BJ)": -0.6, "rev-vdW-DF2": -0.4, "RPBE": 0.54}, {"member": "bare monoclinic ZrO₂(-111)", "r²SCAN+rVV10": -0.81, "HSE06-D3(BJ)": -0.88, "rev-vdW-DF2": -0.65, "RPBE": 0.35}, {"member": "bare monoclinic ZrO₂(001)", "note": "Its own record lists a doubt.", "r²SCAN+rVV10": -0.64, "HSE06-D3(BJ)": -0.67, "rev-vdW-DF2": -0.48, "RPBE": 0.36}, {"member": "bare rutile TiO₂(110)", "note": "Its own record lists a doubt.", "r²SCAN+rVV10": -0.73, "HSE06-D3(BJ)": -0.82, "rev-vdW-DF2": -0.58, "RPBE": 0.45}, {"member": "bare tetragonal SrTiO₃(001), SrO-ended", "note": "Its own record lists a doubt.", "r²SCAN+rVV10": -0.74, "HSE06-D3(BJ)": -0.82, "rev-vdW-DF2": -0.66, "RPBE": 0.02, "ωB97M-V": -0.51}, {"member": "bare tetragonal SrTiO₃(001), TiO₂-ended", "note": "Its own record lists a doubt. ", "r²SCAN+rVV10": -0.7, "HSE06-D3(BJ)": -0.82, "rev-vdW-DF2": -0.55, "RPBE": 0.33}, {"member": "bare zinc-blende ZnS(110)", "note": "Its own record lists a doubt.", "r²SCAN+rVV10": -0.52, "HSE06-D3(BJ)": -0.58, "rev-vdW-DF2": -0.41, "RPBE": 0.41}, {"member": "bare α-Al₂O₃(0001)", "r²SCAN+rVV10": -0.74, "HSE06-D3(BJ)": -0.84, "rev-vdW-DF2": -0.63, "RPBE": 0.12}], "agreement": {"margin": 0.03, "rev-vdW-DF2 against r²SCAN+rVV10": {"on_each_member's_sign": {"agree": 41, "disagree": 0}, "on_each_pair's_order": {"agree": 691, "disagree": 31, "too_close_to_tell": 98}, "mean_difference": 0.158, "mean_absolute_difference_as_percent_of_the_mean_size": 18.4, "mean_absolute_difference_in_changes_between_members_as_percent_of_their_mean_size": 26.0}, "HSE06-D3(BJ) against r²SCAN+rVV10": {"on_each_member's_sign": {"agree": 21, "disagree": 0}, "on_each_pair's_order": {"agree": 165, "disagree": 6, "too_close_to_tell": 39}, "mean_difference": -0.061, "mean_absolute_difference_as_percent_of_the_mean_size": 11.8, "mean_absolute_difference_in_changes_between_members_as_percent_of_their_mean_size": 35.0}, "RPBE against r²SCAN+rVV10": {"on_each_member's_sign": {"agree": 4, "disagree": 36, "too_close_to_tell": 1}, "on_each_pair's_order": {"agree": 412, "disagree": 302, "too_close_to_tell": 106}, "mean_difference": 1.15, "mean_absolute_difference_as_percent_of_the_mean_size": 134.7, "mean_absolute_difference_in_changes_between_members_as_percent_of_their_mean_size": 93.0}}}, {"quantity": "the reaction energy, in eV", "methods_and_checks": [{"for": ["a free monolayer of MoS₂, with one top S in 16 missing", "bare 4H-SiC(11-20)", "bare GaP(110)", "bare Ge(100), with buckled dimers (p(2×2))", "bare InP(110)", "bare NiO(100)", "bare Si(100), with buckled dimers (p(2×2))", "bare Si(111), with adatoms and rest atoms (2×2)", "bare amorphous HfO₂", "bare amorphous InGaZnO₄", "bare anatase TiO₂(001)", "bare anatase TiO₂(101)", "bare monoclinic HfO₂(-111)", "bare monoclinic HfO₂(001)", "bare monoclinic WO₃(001)", "bare monoclinic ZrO₂(-111)", "bare monoclinic ZrO₂(001)", "bare rutile TiO₂(110)", "bare tetragonal SrTiO₃(001), SrO-ended", "bare tetragonal SrTiO₃(001), TiO₂-ended", "bare zinc-blende ZnS(110)", "bare α-Al₂O₃(0001)"], "about": "Plane-wave PAW DFT on slabs in the DFT code, with no zero-point terms. A learned potential proposed the structures, r²SCAN+rVV10 converged them, and any other method is a single point on those. This sort of step hasn't been checked against measurements. Where 17 saddles from the same search were set against experiments, mostly for small molecules on silicon and metals, r²SCAN+rVV10's energy from the gas was off by 0.38 eV on average (70% of their mean size), and too low in 16. RPBE has no dispersion term, so can put a state that dispersion binds, as it does a large adsorbed molecule, far too high. The methods' agreement is therefore also counted without it. A member's note names its product. In a plain one just one of the gas's bonds has parted, no halogen has taken the site of one of the surface's anions, and no two of those have bonded. A product that has reacted further can lie far lower, and so doesn't compare with plain ones."}, {"for": ["bare Ag(111)", "bare Al(111)", "bare Au(111)", "bare C54-TiSi₂(001)", "bare CoSi₂(111), ending in a Si–Co–Si trilayer", "bare Cu(100)", "bare Cu(110)", "bare Cu(111)", "bare Ir(111)", "bare IrO₂(110)", "bare Mo(110)", "bare Nb(110)", "bare NiSi(010), in the setting Pnma, whose b is the shortest axis", "bare Pt(111)", "bare Re(0001)", "bare Rh(111)", "bare Ru(0001)", "bare Ru(10-10)", "bare RuAl(110)", "bare Ta(110)", "bare TaC(100)", "bare TiC(100)", "bare TiN(100)", "bare TiN(111), ending in Ti", "bare W(110)", "bare WC(0001), ending in W", "bare ZrN(100)", "bare cubic TaN(100), distorted", "bare tetragonal W₂N(001), of the β-Mo₂N type", "bare β-Mo₂N(001)", "bare θ-TaN(0001), ending in Ta"], "about": "Plane-wave PAW DFT on slabs in the DFT code, with no zero-point terms. A learned potential proposed the structures, r²SCAN+rVV10 converged them, and any other method is a single point on those. This sort of step hasn't been checked against measurements. Where 17 saddles from the same search were set against experiments, mostly for small molecules on silicon and metals, r²SCAN+rVV10's energy from the gas was off by 0.38 eV on average (70% of their mean size), and too low in 16. In a related check of 14 measured bonds of H, O, Cl and I atoms to metals, r²SCAN+rVV10 overbound by a mean 12% (28% in the four with a halogen), where RPBE erred by 5%. RPBE has no dispersion term, so can put a state that dispersion binds, as it does a large adsorbed molecule, far too high. The methods' agreement is therefore also counted without it. A member's note names its product. In a plain one just one of the gas's bonds has parted, no halogen has taken the site of one of the surface's anions, and no two of those have bonded. A product that has reacted further can lie far lower, and so doesn't compare with plain ones."}, {"for": ["bare Co(0001)", "bare Ni(100)", "bare Ni(111)", "bare Pd(111)", "bare RuO₂(110)", "bare Ti(0001)"], "about": "Plane-wave PAW DFT on slabs in the DFT code, with no zero-point terms. A learned potential proposed the structures, r²SCAN+rVV10 converged them, and any other method is a single point on those. This sort of step hasn't been checked against measurements. Where 17 saddles from the same search were set against experiments, mostly for small molecules on silicon and metals, r²SCAN+rVV10's energy from the gas was off by 0.38 eV on average (70% of their mean size), and too low in 16. In a related check of 14 measured bonds of H, O, Cl and I atoms to metals, r²SCAN+rVV10 overbound by a mean 12% (28% in the four with a halogen), where RPBE erred by 5%. The methods' agreement is therefore also counted without them. A member's note names its product. In a plain one just one of the gas's bonds has parted, no halogen has taken the site of one of the surface's anions, and no two of those have bonded. A product that has reacted further can lie far lower, and so doesn't compare with plain ones."}], "members": [{"member": "a free monolayer of MoS₂, with one top S in 16 missing", "note": "Its own record lists a doubt. Its path ends as CCl₃ (near the surface, with no covalent bond to it) + Cl (on 3 Mo).", "r²SCAN+rVV10": -0.84, "HSE06-D3(BJ)": -1.22, "rev-vdW-DF2": -0.52, "RPBE": 0.59}, {"member": "bare 4H-SiC(11-20)", "note": "Its path ends as CCl₃ (on 1 Si) + Cl (on 1 Si), where the CCl₃ is held only through its Cl, with no bond from its C to the surface. It's to the lowest product found, which is at another bond or site than the path. The path's own is -1.19 eV in r²SCAN+rVV10. The lowest product found with no other bond of the gas parted is CCl₃ (on 1 C and 2 Si) + Cl (on 1 Si). At another site the product's fragments didn't hold, but parted further as DFT relaxed them, for a reaction energy of -4.32 eV in r²SCAN+rVV10.", "r²SCAN+rVV10": -3.69, "HSE06-D3(BJ)": -3.88, "rev-vdW-DF2": -3.51, "RPBE": -2.0}, {"member": "bare Ag(111)", "note": "Its path ends as CCl₃ (on 1 Ag) + Cl (on 3 Ag).", "r²SCAN+rVV10": -1.92, "rev-vdW-DF2": -1.31, "RPBE": -0.07}, {"member": "bare Al(111)", "note": "Its own record lists a doubt. Its path ends as CCl₃ (near the surface, with no covalent bond to it) + Cl (on 1 Al). It's to the lowest product found, which is at another bond or site than the path. The path's own is -1.12 eV in r²SCAN+rVV10. The lowest product found with no other bond of the gas parted is CCl₃ (on 1 Al) + Cl (on 1 Al).", "r²SCAN+rVV10": -2.68, "rev-vdW-DF2": -2.68, "RPBE": -1.72}, {"member": "bare Au(111)", "note": "Its own record lists a doubt. Its path ends as CCl₃ (near the surface, with no covalent bond to it) + Cl (on 3 Au). It's to the lowest product found, which is at another bond or site than the path. The path's own is -0.53 eV in r²SCAN+rVV10. The lowest product found with no other bond of the gas parted is CCl₃ (on 1 Au) + Cl (on 3 Au).", "r²SCAN+rVV10": -1.13, "rev-vdW-DF2": -0.65, "RPBE": 0.8}, {"member": "bare C54-TiSi₂(001)", "note": "Its own record lists a doubt. Its path ends as CCl (on 2 Si and 1 Ti) + Cl (on 1 Si and 1 Ti) + 2 Cl (each on 1 Ti). That has reacted further, for -8.27 eV in r²SCAN+rVV10, and the value is to the lowest product found that hasn't. The lowest product found with no other bond of the gas parted is CCl₃ (on 1 Si and 2 Ti) + Cl (on 1 Ti).", "r²SCAN+rVV10": -4.65, "rev-vdW-DF2": -4.43, "RPBE": -3.14}, {"member": "bare Co(0001)", "note": "Its own record lists a doubt. Its path ends as CCl₃ (on 2 Co) + Cl (on 3 Co), where the CCl₃ is held only through its Cl, with no bond from its C to the surface. It's to the lowest product found, which is at another bond or site than the path. The path's own is -1.79 eV in r²SCAN+rVV10. The lowest product found with no other bond of the gas parted is CCl₃ (on 3 Co) + Cl (on 3 Co).", "r²SCAN+rVV10": -3.33, "rev-vdW-DF2": -2.93, "RPBE": -1.32}, {"member": "bare CoSi₂(111), ending in a Si–Co–Si trilayer", "note": "Its own record lists a doubt. Its path ends as CCl₃ (near the surface, with no covalent bond to it) + Cl (on 1 Co and 1 Si). It's to the lowest product found, which is at another bond or site than the path. The path's own is -1.00 eV in r²SCAN+rVV10. The lowest product found with no other bond of the gas parted is CCl₃ (on 1 Si) + Cl (on 1 Co and 1 Si).", "r²SCAN+rVV10": -2.58, "rev-vdW-DF2": -2.15, "RPBE": -0.89}, {"member": "bare Cu(100)", "note": "Its path ends as CCl₃ (on 4 Cu) + Cl (on 4 Cu), where the CCl₃ is held only through its Cl, with no bond from its C to the surface. It's to the lowest product found, which is at another bond or site than the path. The path's own is -2.17 eV in r²SCAN+rVV10. The lowest product found with no other bond of the gas parted is CCl₃ (on 3 Cu) + Cl (on 4 Cu).", "r²SCAN+rVV10": -3.18, "rev-vdW-DF2": -2.44, "RPBE": -1.12}, {"member": "bare Cu(110)", "note": "Its own record lists a doubt. Its path ends as CCl₂ (on 2 Cu) + 2 Cl (each on 2 Cu), where the CCl₂ is held only through its Cl, with no bond from its C to the surface. It's to the lowest product found, which is at another bond or site than the path. The path's own is -2.96 eV in r²SCAN+rVV10. The lowest product found with no other bond of the gas parted is CCl₃ (on 3 Cu) + Cl (on 2 Cu).", "r²SCAN+rVV10": -3.47, "rev-vdW-DF2": -2.72, "RPBE": -1.49}, {"member": "bare Cu(111)", "note": "Its path ends as CCl₃ (on 3 Cu) + Cl (on 3 Cu), where the CCl₃ is held only through its Cl, with no bond from its C to the surface. It's to the lowest product found, which is at another bond or site than the path. The path's own is -1.88 eV in r²SCAN+rVV10. The lowest product found with no other bond of the gas parted is another form of CCl₃ (on 3 Cu) + Cl (on 3 Cu).", "r²SCAN+rVV10": -2.56, "rev-vdW-DF2": -1.88, "RPBE": -0.45}, {"member": "bare GaP(110)", "note": "Its path ends as CCl₃ (near the surface, with no covalent bond to it) + Cl (on 1 Ga). It's to the lowest product found, which is at another bond or site than the path. The path's own is -0.30 eV in r²SCAN+rVV10. The lowest product found with no other bond of the gas parted is CCl₃ (on 1 P) + Cl (on 1 Ga).", "r²SCAN+rVV10": -2.34, "HSE06-D3(BJ)": -2.51, "rev-vdW-DF2": -2.13, "RPBE": -0.93}, {"member": "bare Ge(100), with buckled dimers (p(2×2))", "note": "Its own record lists a doubt. Its path ends as CCl₃ (on 1 Ge) + Cl (on 1 Ge). It's to the lowest product found, which is at another bond or site than the path. The path's own is -2.91 eV in r²SCAN+rVV10. The lowest product found with no other bond of the gas parted is another form of CCl₃ (on 1 Ge) + Cl (on 1 Ge).", "r²SCAN+rVV10": -3.14, "HSE06-D3(BJ)": -3.22, "rev-vdW-DF2": -2.71, "RPBE": -1.89}, {"member": "bare InP(110)", "note": "Its path ends as CCl₃ (near the surface, with no covalent bond to it) + Cl (on 1 In). It's to the lowest product found, which is at another bond or site than the path. The path's own is -0.07 eV in r²SCAN+rVV10. The lowest product found with no other bond of the gas parted is CCl₃ (on 1 P) + Cl (on 1 In).", "r²SCAN+rVV10": -2.35, "HSE06-D3(BJ)": -2.51, "rev-vdW-DF2": -2.13, "RPBE": -1.06}, {"member": "bare Ir(111)", "note": "Its own record lists a doubt. The value isn't for a plain product, since three of the gas's bonds have parted. Its path ends as CCl (on 1 Ir) + Cl (on 1 Ir) + 2 Cl (each on 3 Ir). It's to the lowest product found, which is at another bond or site than the path. The path's own is -3.99 eV in r²SCAN+rVV10. The lowest product found with the same fragments as the path's end is CCl (on 3 Ir) + 3 Cl (each on 3 Ir). The lowest product found with just one bond parted gives -1.08 eV in r²SCAN+rVV10, but has a poor site or pose, and from a better one its fragments parted further as DFT relaxed them. DFT also met a product that has parted less than the one given, CCl₂ + 2 Cl, for a reaction energy of -3.78 eV in r²SCAN+rVV10.", "r²SCAN+rVV10": -5.66, "rev-vdW-DF2": -4.8, "RPBE": -2.98}, {"member": "bare IrO₂(110)", "note": "Its own record lists a doubt. The value isn't for a plain product, since two of the gas's bonds have parted. Its path ends as CCl₃ (on 1 Ir) + Cl (on 1 Ir), where the CCl₃ is held only through its Cl, with no bond from its C to the surface. It's to the lowest product found, which has other fragments than the path's end. The path's own is -1.82 eV in r²SCAN+rVV10. The lowest product found in which two of the gas's bonds have parted is CCl₂ (on 1 O) + 2 Cl (each on 1 Ir). The lowest product found with just one bond parted gives -2.54 eV in r²SCAN+rVV10, but has a poor site or pose, and from a better one its fragments parted further as DFT relaxed them.", "r²SCAN+rVV10": -4.9, "rev-vdW-DF2": -4.22, "RPBE": -2.81}, {"member": "bare Mo(110)", "note": "Its own record lists a doubt. The value isn't for a plain product, since three of the gas's bonds have parted. A separate search gave no usable product with just one of the gas's bonds parted. Its path ends as CCl (on 3 Mo) + 3 Cl (each on 3 Mo). It's to the lowest product found, which is at another bond or site than the path. The path's own is -9.67 eV in r²SCAN+rVV10. The lowest product found with the same fragments as the path's end is CCl (on 4 Mo) + 3 Cl (each on 3 Mo).", "r²SCAN+rVV10": -10.18, "rev-vdW-DF2": -9.38, "RPBE": -7.71}, {"member": "bare Nb(110)", "note": "Its own record lists a doubt. The value isn't for a plain product, since three of the gas's bonds have parted. Its path ends as CCl (on 4 Nb) + 3 Cl (each on 3 Nb). It's to the lowest product found, which is at another bond or site than the path. The path's own is -11.49 eV in r²SCAN+rVV10. The lowest product found with the same fragments as the path's end is CCl (on 4 Nb) + 2 Cl (each on 3 Nb) + Cl (on 4 Nb). DFT also met a lower product, in which more of the gas's bonds have parted, for a reaction energy of -14.80 eV in r²SCAN+rVV10. The lowest product found with just one bond parted gives -1.29 eV in r²SCAN+rVV10, but has a poor site or pose, and from a better one its fragments parted further as DFT relaxed them.", "r²SCAN+rVV10": -11.58, "rev-vdW-DF2": -10.45, "RPBE": -8.9}, {"member": "bare Ni(100)", "note": "Its own record lists a doubt. Its path ends as CCl (on 4 Ni) + 3 Cl (each on 4 Ni). That has reacted further, for -9.01 eV in r²SCAN+rVV10, and the value is to the lowest product found that hasn't. The lowest product found with no other bond of the gas parted is CCl₃ (on 3 Ni) + Cl (on 4 Ni).", "r²SCAN+rVV10": -4.35, "rev-vdW-DF2": -3.49, "RPBE": -1.97}, {"member": "bare Ni(111)", "note": "Its path ends as CCl₃ (on 3 Ni) + Cl (on 3 Ni), where the CCl₃ is held only through its Cl, with no bond from its C to the surface. It's to the lowest product found, which is at another bond or site than the path. The path's own is -2.61 eV in r²SCAN+rVV10. The lowest product found with no other bond of the gas parted is another form of CCl₃ (on 3 Ni) + Cl (on 3 Ni).", "r²SCAN+rVV10": -3.5, "rev-vdW-DF2": -2.72, "RPBE": -1.12}, {"member": "bare NiO(100)", "note": "Its own record lists a doubt. Its path ends as CCl₃ (on 2 Ni) + Cl (on 1 Ni), where the CCl₃ is held only through its Cl, with no bond from its C to the surface. It's to the lowest product found, which is at another bond or site than the path. The path's own is -0.36 eV in r²SCAN+rVV10. The lowest product also has Ni46–O94 parted, which its energy includes. The lowest product found with no other bond of the gas parted is CCl₃ (on 2 Ni and 1 O) + Cl (on 1 Ni).", "r²SCAN+rVV10": -1.92, "HSE06-D3(BJ)": -1.77, "rev-vdW-DF2": -1.88, "RPBE": -0.52}, {"member": "bare NiSi(010), in the setting Pnma, whose b is the shortest axis", "note": "Its own record lists a doubt. Its path ends as CCl₂ (on 2 Ni) + 2 Cl (each on 1 Si), where the CCl₂ is held only through its Cl, with no bond from its C to the surface. It's to the lowest product found, which is at another bond or site than the path. The path's own is -2.41 eV in r²SCAN+rVV10. The lowest product found with no other bond of the gas parted is CCl₃ (on 1 Ni and 1 Si) + Cl (on 1 Si).", "r²SCAN+rVV10": -3.81, "rev-vdW-DF2": -3.36, "RPBE": -2.23}, {"member": "bare Pd(111)", "note": "Its own record lists a doubt. Its path ends as CCl₃ (on 2 Pd) + Cl (on 3 Pd), where the CCl₃ is held only through its Cl, with no bond from its C to the surface. It's to the lowest product found, which is at another bond or site than the path. The path's own is -1.34 eV in r²SCAN+rVV10. The lowest product found with no other bond of the gas parted is another form of CCl₃ (on 2 Pd) + Cl (on 3 Pd).", "r²SCAN+rVV10": -2.91, "rev-vdW-DF2": -2.37, "RPBE": -0.69}, {"member": "bare Pt(111)", "note": "Its own record lists a doubt. Its path ends as CCl₃ (near the surface, with no covalent bond to it) + Cl (on 1 Pt). It's to the lowest product found, which is at another bond or site than the path. The path's own is -0.60 eV in r²SCAN+rVV10. The lowest product found with no other bond of the gas parted is CCl₃ (on 2 Pt) + Cl (on 3 Pt). At another site the product's fragments didn't hold, but parted further as DFT relaxed them, for a reaction energy of -2.77 eV in r²SCAN+rVV10.", "r²SCAN+rVV10": -2.5, "rev-vdW-DF2": -1.91, "RPBE": -0.28}, {"member": "bare Re(0001)", "note": "Its path ends as CCl₃ (on 2 Re) + Cl (on 3 Re), where the CCl₃ is held only through its Cl, with no bond from its C to the surface. It's to the lowest product found, which is at another bond or site than the path. The path's own is -2.45 eV in r²SCAN+rVV10. The lowest product found with no other bond of the gas parted is CCl₃ (on 3 Re) + Cl (on 3 Re). At another site the product's fragments didn't hold, but parted further as DFT relaxed them, for a reaction energy of -5.38 eV in r²SCAN+rVV10.", "r²SCAN+rVV10": -3.91, "rev-vdW-DF2": -3.43, "RPBE": -1.85}, {"member": "bare Rh(111)", "note": "Its own record lists a doubt. The value isn't for a plain product, since two of the gas's bonds have parted. The lowest product found with just one bond parted has a fragment upside down or unbound. Bound through its central atom, that fragment parted further as DFT relaxed it. Its path ends as CCl₃ (on 2 Rh) + Cl (on 3 Rh), where the CCl₃ is held only through its Cl, with no bond from its C to the surface. It's to the lowest product found, which has other fragments than the path's end. The path's own is -1.79 eV in r²SCAN+rVV10. The lowest product found in which two of the gas's bonds have parted is CCl₂ (on 3 Rh) + 2 Cl (each on 3 Rh).", "r²SCAN+rVV10": -5.43, "rev-vdW-DF2": -4.71, "RPBE": -2.9}, {"member": "bare Ru(0001)", "note": "The value isn't for a plain product, since two of the gas's bonds have parted. The lowest product found with just one bond parted has a fragment upside down or unbound. Bound through its central atom, that fragment parted further as DFT relaxed it. Its path ends as CCl₃ (on 2 Ru) + Cl (on 3 Ru), where the CCl₃ is held only through its Cl, with no bond from its C to the surface. It's to the lowest product found, which has other fragments than the path's end. The path's own is -2.62 eV in r²SCAN+rVV10. The lowest product found in which two of the gas's bonds have parted is CCl₂ (on 4 Ru) + 2 Cl (each on 3 Ru). DFT also met a lower product, in which more of the gas's bonds have parted, for a reaction energy of -8.38 eV in r²SCAN+rVV10.", "r²SCAN+rVV10": -6.34, "rev-vdW-DF2": -5.63, "RPBE": -3.83}, {"member": "bare Ru(10-10)", "note": "Its own record lists a doubt. The value isn't for a plain product, since three of the gas's bonds have parted. Its path ends as CCl (on 3 Ru) + 3 Cl (each on 2 Ru). The lowest product found with just one bond parted gives -2.71 eV in r²SCAN+rVV10, but has a poor site or pose, and from a better one its fragments parted further as DFT relaxed them. DFT also met a product that has parted less than the one given, CCl₂ + 2 Cl, for a reaction energy of -6.16 eV in r²SCAN+rVV10.", "r²SCAN+rVV10": -8.61, "rev-vdW-DF2": -7.99, "RPBE": -6.42}, {"member": "bare RuAl(110)", "note": "Its own record lists a doubt. Its path ends as CCl₃ (on 1 Ru) + Cl (on 1 Ru), where the CCl₃ is held only through its Cl, with no bond from its C to the surface. It's to the lowest product found, which is at another bond or site than the path. The path's own is -1.30 eV in r²SCAN+rVV10. The lowest product found with no other bond of the gas parted is CCl₃ (on 2 Ru) + Cl (on 1 Al and 2 Ru). At another site the product's fragments didn't hold, but parted further as DFT relaxed them, for a reaction energy of -4.83 eV in r²SCAN+rVV10.", "r²SCAN+rVV10": -3.5, "rev-vdW-DF2": -3.11, "RPBE": -1.66}, {"member": "bare RuO₂(110)", "note": "Its own record lists a doubt. The value isn't for a plain product, since two of the gas's bonds have parted. Its path ends as CCl₃ (on 1 Ru) + Cl (on 1 Ru), where the CCl₃ is held only through its Cl, with no bond from its C to the surface. It's to the lowest product found, which has other fragments than the path's end. The path's own is -0.94 eV in r²SCAN+rVV10. The lowest product found in which two of the gas's bonds have parted is CCl₂ (on 1 O) + 2 Cl (each on 1 Ru). The lowest product found with just one bond parted gives -1.65 eV in r²SCAN+rVV10, but has a poor site or pose, and from a better one its fragments parted further as DFT relaxed them.", "r²SCAN+rVV10": -3.77, "rev-vdW-DF2": -3.42, "RPBE": -2.0}, {"member": "bare Si(100), with buckled dimers (p(2×2))", "note": "Its own record lists a doubt. Its path ends as CCl (on 3 Si) + 3 Cl (each on 1 Si), with the surface's Si44–Si52 parted. That has reacted further, for -6.24 eV in r²SCAN+rVV10, and the value is to the lowest product found that hasn't. The lowest product found with no other bond of the gas parted is CCl₃ (on 1 Si) + Cl (on 1 Si).", "r²SCAN+rVV10": -4.17, "HSE06-D3(BJ)": -4.24, "rev-vdW-DF2": -3.86, "RPBE": -2.92}, {"member": "bare Si(111), with adatoms and rest atoms (2×2)", "note": "Its own record lists a doubt. Its path ends as CCl₃ (on 1 Si) + Cl (on 1 Si).", "r²SCAN+rVV10": -3.7, "HSE06-D3(BJ)": -3.88, "rev-vdW-DF2": -3.4, "RPBE": -2.79}, {"member": "bare Ta(110)", "note": "Its own record lists a doubt. The value isn't for a plain product, since three of the gas's bonds have parted. A separate search gave no usable product with just one of the gas's bonds parted. Its path ends as CCl (on 4 Ta) + 3 Cl (each on 3 Ta). It's to the lowest product found, which is at another bond or site than the path. The path's own is -11.71 eV in r²SCAN+rVV10. The lowest product found with the same fragments as the path's end is another form of CCl (on 4 Ta) + 3 Cl (each on 3 Ta). DFT also met a lower product, in which more of the gas's bonds have parted, for a reaction energy of -14.85 eV in r²SCAN+rVV10.", "r²SCAN+rVV10": -11.84, "rev-vdW-DF2": -10.55, "RPBE": -9.01}, {"member": "bare TaC(100)", "note": "Its own record lists a doubt. Its path ends as CCl₃ (on 2 Ta) + Cl (on 1 Ta), where the CCl₃ is held only through its Cl, with no bond from its C to the surface. It's to the lowest product found, which is at another bond or site than the path. The path's own is -2.83 eV in r²SCAN+rVV10. The lowest product found with no other bond of the gas parted is CCl₃ (on 3 Ta) + Cl (on 1 Ta). At another site the product's fragments didn't hold, but parted further as DFT relaxed them, for a reaction energy of -4.80 eV in r²SCAN+rVV10.", "r²SCAN+rVV10": -4.04, "rev-vdW-DF2": -3.6, "RPBE": -2.46}, {"member": "bare Ti(0001)", "note": "Its own record lists a doubt. The value isn't for a plain product, since three of the gas's bonds have parted. A separate search gave no usable product with just one of the gas's bonds parted. Its path ends as CCl (on 4 Ti) + 3 Cl (each on 3 Ti). It's to the lowest product found, which is at another bond or site than the path. The path's own is -11.77 eV in r²SCAN+rVV10. The lowest product found with the same fragments as the path's end is another form of CCl (on 4 Ti) + 3 Cl (each on 3 Ti).", "r²SCAN+rVV10": -12.23, "rev-vdW-DF2": -11.99, "RPBE": -10.05}, {"member": "bare TiC(100)", "note": "The value isn't for a plain product, since two of the gas's bonds have parted. Its path ends as CCl₃ (on 2 Ti) + Cl (on 1 Ti), where the CCl₃ is held only through its Cl, with no bond from its C to the surface. It's to the lowest product found, which has other fragments than the path's end. The path's own is -0.60 eV in r²SCAN+rVV10. The lowest product found in which two of the gas's bonds have parted is CCl₂ (on 1 C and 3 Ti) + 2 Cl (each on 1 Ti). The lowest product found with just one bond parted gives -1.14 eV in r²SCAN+rVV10, but has a poor site or pose, and from a better one its fragments parted further as DFT relaxed them.", "r²SCAN+rVV10": -3.0, "rev-vdW-DF2": -2.68, "RPBE": -1.24}, {"member": "bare TiN(100)", "note": "Its own record lists a doubt. Its path ends as CCl₃ (on 2 Ti) + Cl (on 1 Ti), where the CCl₃ is held only through its Cl, with no bond from its C to the surface. It's to the lowest product found, which is at another bond or site than the path. The path's own is -2.96 eV in r²SCAN+rVV10. The lowest product found with no other bond of the gas parted is CCl₃ (on 3 Ti) + Cl (on 1 Ti). Off the path, one of the potential's adsorbed complexes fell in DFT to CCl₂ (on 2 Ti) + 2 Cl (each on 1 Ti), for a lower reaction energy, of -4.71 eV in r²SCAN+rVV10, which includes any change in the surface's own bonds.", "r²SCAN+rVV10": -4.21, "rev-vdW-DF2": -3.6, "RPBE": -2.48}, {"member": "bare TiN(111), ending in Ti", "note": "Its own record lists a doubt. The value isn't for a plain product, since three of the gas's bonds have parted. A separate search gave no usable product with just one of the gas's bonds parted. Its path ends as CCl (on 3 Ti) + 3 Cl (each on 3 Ti). It's to the lowest product found, which is at another bond or site than the path. The path's own is -12.12 eV in r²SCAN+rVV10. The lowest product found with the same fragments as the path's end is another form of CCl (on 3 Ti) + 3 Cl (each on 3 Ti).", "r²SCAN+rVV10": -12.81, "rev-vdW-DF2": -12.48, "RPBE": -10.5}, {"member": "bare W(110)", "note": "Its own record lists a doubt. Its path ends as CCl (on 3 W) + 3 Cl (each on 3 W). That has reacted further, for -9.36 eV in r²SCAN+rVV10, and the value is to the lowest product found that hasn't. The lowest product found with no other bond of the gas parted is CCl₃ (on 3 W) + Cl (on 3 W). Off the path, one of the potential's adsorbed complexes fell in DFT to CCl (on 4 W) + 3 Cl (each on 3 W), for a lower reaction energy, of -9.70 eV in r²SCAN+rVV10, which includes any change in the surface's own bonds.", "r²SCAN+rVV10": -4.63, "rev-vdW-DF2": -4.19, "RPBE": -2.67}, {"member": "bare WC(0001), ending in W", "note": "Its path ends as CCl₃ (on 3 W) + Cl (on 3 W). It's to the lowest product found, which is at another bond or site than the path. The path's own is -3.89 eV in r²SCAN+rVV10. The lowest product found with no other bond of the gas parted is another form of CCl₃ (on 3 W) + Cl (on 3 W). At another site the product's fragments didn't hold, but parted further as DFT relaxed them, for a reaction energy of -9.07 eV in r²SCAN+rVV10.", "r²SCAN+rVV10": -4.46, "rev-vdW-DF2": -4.24, "RPBE": -2.58}, {"member": "bare ZrN(100)", "note": "Its own record lists a doubt. Its path ends as CCl₃ (on 2 Zr) + Cl (on 1 Zr), where the CCl₃ is held only through its Cl, with no bond from its C to the surface. It's to the lowest product found, which is at another bond or site than the path. The path's own is -4.51 eV in r²SCAN+rVV10. The lowest product found with no other bond of the gas parted is CCl₃ (on 3 Zr) + Cl (on 1 Zr). Off the path, one of the potential's adsorbed complexes fell in DFT to CCl₂ (on 2 Zr) + Cl (on 1 Zr) + Cl (on 2 Zr), for a lower reaction energy, of -6.57 eV in r²SCAN+rVV10, which includes any change in the surface's own bonds.", "r²SCAN+rVV10": -5.55, "rev-vdW-DF2": -4.85, "RPBE": -3.89}, {"member": "bare amorphous HfO₂", "note": "Its own record lists a doubt. Its path ends as CCl₃ (near the surface, with no covalent bond to it) + Cl (on 1 Hf), where the CCl₃ is held as a cation, with a Bader charge of +0.6. It's to the lowest product found, which is at another bond or site than the path. The path's own is -0.49 eV in r²SCAN+rVV10. The lowest product also has O51–Hf84 and O72–Hf79 formed, and Hf55–O66 and Hf79–O81 parted, which its energy includes. The lowest product found with no other bond of the gas parted is CCl₃ (on 1 Hf and 1 O) + Cl (on 2 Hf). At another site the product's fragments didn't hold, but parted further as DFT relaxed them, for a reaction energy of -3.65 eV in r²SCAN+rVV10.", "r²SCAN+rVV10": -3.47, "HSE06-D3(BJ)": -3.57, "rev-vdW-DF2": -3.01, "RPBE": -1.89}, {"member": "bare amorphous InGaZnO₄", "note": "Its own record lists a doubt. Its path ends as CCl₃ (on 1 Ga and 1 O) + Cl (on 2 Zn). It's to the lowest product found, which is at another bond or site than the path. The path's own is -3.05 eV in r²SCAN+rVV10. The lowest product also has Zn60–O61 parted, which its energy includes. The lowest product found with no other bond of the gas parted is CCl₃ (on 1 O and 1 Zn) + Cl (on 2 Zn).", "r²SCAN+rVV10": -3.44, "HSE06-D3(BJ)": -3.39, "rev-vdW-DF2": -2.88, "RPBE": -1.65}, {"member": "bare anatase TiO₂(001)", "note": "Its own record lists a doubt. Its path ends as CCl₃ (near the surface, with no covalent bond to it) + Cl (on 1 Ti), with the surface's Ti91–O101 and Ti95–O105 parted, where the CCl₃ is held as a cation, with a Bader charge of +0.7. It's to the lowest product found, which is at another bond or site than the path. The path's own is -0.03 eV in r²SCAN+rVV10. The lowest product also has Ti92–O102 and Ti94–O104 parted, which its energy includes. The lowest product found with no other bond of the gas parted is CCl₃ (on 1 O and 1 Ti) + Cl (on 1 Ti).", "r²SCAN+rVV10": -3.04, "HSE06-D3(BJ)": -3.36, "rev-vdW-DF2": -2.65, "RPBE": -1.96}, {"member": "bare anatase TiO₂(101)", "note": "Its own record lists a doubt. Its path ends as CCl₃ (near the surface, with no covalent bond to it) + Cl (on 1 Ti), where the CCl₃ is held as a cation, with a Bader charge of +0.7. It's to the lowest product found, which is at another bond or site than the path. The path's own is +0.47 eV in r²SCAN+rVV10. The lowest product also has Ti133–O139 parted, which its energy includes. The lowest product found with no other bond of the gas parted is CCl₃ (on 1 O and 2 Ti) + Cl (on 1 Ti).", "r²SCAN+rVV10": -1.75, "HSE06-D3(BJ)": -1.74, "rev-vdW-DF2": -1.42, "RPBE": -0.16}, {"member": "bare cubic TaN(100), distorted", "note": "Its own record lists a doubt. The value isn't for a plain product, since two of the gas's bonds have parted. A separate search gave no usable product with just one of the gas's bonds parted. Its path ends as CCl₃ (on 2 Ta) + Cl (on 1 Ta), where C97–Cl100 is stretched by over a fifth, where the CCl₃ is held only through its Cl, with no bond from its C to the surface. It's to the lowest product found, which has other fragments than the path's end. The path's own is -3.86 eV in r²SCAN+rVV10. The lowest product found in which two of the gas's bonds have parted is CCl₂ (on 3 Ta) + 2 Cl (each on 1 Ta). DFT also met a lower product, in which more of the gas's bonds have parted, for a reaction energy of -9.97 eV in r²SCAN+rVV10.", "r²SCAN+rVV10": -6.9, "rev-vdW-DF2": -6.11, "RPBE": -4.66}, {"member": "bare monoclinic HfO₂(-111)", "note": "Its own record lists a doubt. Its path ends as CCl₃ (near the surface, with no covalent bond to it) + Cl (on 1 Hf), where the CCl₃ is held as a cation, with a Bader charge of +0.6. It's to the lowest product found, which is at another bond or site than the path. The path's own is +0.03 eV in r²SCAN+rVV10. The lowest product found with no other bond of the gas parted is CCl₃ (on 2 Hf and 1 O) + Cl (on 1 Hf).", "r²SCAN+rVV10": -3.32, "HSE06-D3(BJ)": -3.34, "rev-vdW-DF2": -2.81, "RPBE": -1.32}, {"member": "bare monoclinic HfO₂(001)", "note": "Its path ends as CCl₃ (near the surface, with no covalent bond to it) + Cl (on 2 Hf), where the CCl₃ is held as a cation, with a Bader charge of +0.7. It's to the lowest product found, which is at another bond or site than the path. The path's own is -0.18 eV in r²SCAN+rVV10. The lowest product also has Hf88–O91 formed, and Hf86–O91 parted, which its energy includes. The lowest product found with no other bond of the gas parted is CCl₃ (on 2 Hf and 1 O) + Cl (on 1 Hf).", "r²SCAN+rVV10": -4.11, "HSE06-D3(BJ)": -4.21, "rev-vdW-DF2": -3.47, "RPBE": -2.04}, {"member": "bare monoclinic WO₃(001)", "note": "Its own record lists a doubt. Its path ends as CCl₃ (near the surface, with no covalent bond to it) + Cl (on 1 W), where the CCl₃ is held as a cation, with a Bader charge of +0.8. It's to the lowest product found, which is at another bond or site than the path. The path's own is +0.25 eV in r²SCAN+rVV10. The lowest product found with no other bond of the gas parted is CCl₃ (on 1 O and 1 W) + Cl (on 1 W).", "r²SCAN+rVV10": -1.08, "HSE06-D3(BJ)": -0.71, "rev-vdW-DF2": -0.77, "RPBE": 0.82}, {"member": "bare monoclinic ZrO₂(-111)", "note": "Its path ends as CCl₃ (near the surface, with no covalent bond to it) + Cl (on 1 Zr), where the CCl₃ is held as a cation, with a Bader charge of +0.6. It's to the lowest product found, which is at another bond or site than the path. The path's own is +0.13 eV in r²SCAN+rVV10. The lowest product found with no other bond of the gas parted is CCl₃ (on 1 O and 2 Zr) + Cl (on 2 Zr).", "r²SCAN+rVV10": -3.32, "HSE06-D3(BJ)": -3.38, "rev-vdW-DF2": -2.85, "RPBE": -1.36}, {"member": "bare monoclinic ZrO₂(001)", "note": "Its own record lists a doubt. Its path ends as CCl₃ (near the surface, with no covalent bond to it) + Cl (on 2 Zr), where the CCl₃ is held as a cation, with a Bader charge of +0.6. It's to the lowest product found, which is at another bond or site than the path. The path's own is -0.09 eV in r²SCAN+rVV10. The lowest product also has Zr87–O92 formed, and Zr85–O92 parted, which its energy includes. The lowest product found with no other bond of the gas parted is CCl₃ (on 1 O and 2 Zr) + Cl (on 1 Zr).", "r²SCAN+rVV10": -4.01, "HSE06-D3(BJ)": -4.24, "rev-vdW-DF2": -3.45, "RPBE": -1.99}, {"member": "bare rutile TiO₂(110)", "note": "Its own record lists a doubt. The value isn't for a plain product, since two of the gas's bonds have parted. Its path ends as CCl₂ (on 1 O) + 2 Cl (each on 1 Ti). The lowest product found with just one bond parted gives -0.82 eV in r²SCAN+rVV10, but has a poor site or pose, and from a better one its fragments parted further as DFT relaxed them.", "r²SCAN+rVV10": -2.73, "HSE06-D3(BJ)": -2.81, "rev-vdW-DF2": -2.4, "RPBE": -1.25}, {"member": "bare tetragonal SrTiO₃(001), SrO-ended", "note": "Its own record lists a doubt. Its path ends as CCl₃ (on 2 Sr) + Cl (on 1 O and 2 Sr). It's to the lowest product found, which is at another bond or site than the path. The path's own is -0.07 eV in r²SCAN+rVV10. The lowest product also has Ti57–O89 parted, which its energy includes. The lowest product found with no other bond of the gas parted is CCl₃ (on 1 O and 4 Sr) + Cl (on 2 Sr).", "r²SCAN+rVV10": -4.16, "HSE06-D3(BJ)": -4.36, "rev-vdW-DF2": -3.85, "RPBE": -3.35, "ωB97M-V": -4.04}, {"member": "bare tetragonal SrTiO₃(001), TiO₂-ended", "note": "Its own record lists a doubt. Its path ends as CCl₃ (on 2 Ti) + Cl (on 1 Ti), where the CCl₃ is held only through its Cl, with no bond from its C to the surface. It's to the lowest product found, which is at another bond or site than the path. The path's own is +0.24 eV in r²SCAN+rVV10. The lowest product also has Sr65–O89 parted, which its energy includes. The lowest product found with no other bond of the gas parted is CCl₃ (on 1 O and 2 Ti) + Cl (on 1 Ti).", "r²SCAN+rVV10": -2.87, "HSE06-D3(BJ)": -3.06, "rev-vdW-DF2": -2.52, "RPBE": -1.46}, {"member": "bare tetragonal W₂N(001), of the β-Mo₂N type", "note": "Its own record lists a doubt. The value isn't for a plain product, since four of the gas's bonds have parted. A separate search gave no usable product with just one of the gas's bonds parted. Its path ends as C (on 5 W) + 4 Cl (each on 2 W). It's to the lowest product found, which is at another bond or site than the path. The path's own is -11.67 eV in r²SCAN+rVV10. The lowest product found with the same fragments as the path's end is another form of C (on 5 W) + 4 Cl (each on 2 W).", "r²SCAN+rVV10": -12.08, "rev-vdW-DF2": -10.74, "RPBE": -8.99}, {"member": "bare zinc-blende ZnS(110)", "note": "Its own record lists a doubt. Its path ends as CCl₃ (near the surface, with no covalent bond to it) + Cl (on 1 Zn), where the CCl₃ is held as a cation, with a Bader charge of +0.6. It's to the lowest product found, which is at another bond or site than the path. The path's own is +0.41 eV in r²SCAN+rVV10. The lowest product found with no other bond of the gas parted is CCl₃ (on 1 S) + Cl (on 1 Zn).", "r²SCAN+rVV10": -0.96, "HSE06-D3(BJ)": -1.06, "rev-vdW-DF2": -0.82, "RPBE": 0.33}, {"member": "bare α-Al₂O₃(0001)", "note": "The value isn't for a plain product, since two of the gas's bonds have parted. Its path ends as CCl₃ (near the surface, with no covalent bond to it) + Cl (on 1 Al), where the CCl₃ is held as a cation, with a Bader charge of +0.8. It's to the lowest product found, which has other fragments than the path's end. The path's own is -0.42 eV in r²SCAN+rVV10. The lowest product also has O82–Al138, O89–Al138 and O97–Al138 formed, and Al104–O125 parted, which its energy includes. The lowest product found in which two of the gas's bonds have parted is CCl₂ (on 1 O) + 2 Cl (each on 1 Al). The lowest product found with just one bond parted gives -1.11 eV in r²SCAN+rVV10, but has a poor site or pose, and from a better one its fragments parted further as DFT relaxed them.", "r²SCAN+rVV10": -2.73, "HSE06-D3(BJ)": -2.82, "rev-vdW-DF2": -2.43, "RPBE": -1.8}, {"member": "bare β-Mo₂N(001)", "note": "Its own record lists a doubt. Its path ends as CCl₃ (on 2 Mo) + Cl (on 2 Mo), where the CCl₃ is held only through its Cl, with no bond from its C to the surface. It's to the lowest product found, which is at another bond or site than the path. The path's own is -3.26 eV in r²SCAN+rVV10. The lowest product found with no other bond of the gas parted is CCl₃ (on 3 Mo) + Cl (on 2 Mo).", "r²SCAN+rVV10": -4.95, "rev-vdW-DF2": -4.43, "RPBE": -2.93}, {"member": "bare θ-TaN(0001), ending in Ta", "note": "Its own record lists a doubt. The value isn't for a plain product, since three of the gas's bonds have parted. A separate search gave no usable product with just one of the gas's bonds parted. Its path ends as CCl (on 3 Ta) + 3 Cl (each on 3 Ta).", "r²SCAN+rVV10": -12.22, "rev-vdW-DF2": -11.12, "RPBE": -9.09}], "agreement": {"margin": 0.03, "rev-vdW-DF2 against r²SCAN+rVV10": {"on_each_member's_sign": {"agree": 59, "disagree": 0}, "on_each_pair's_order": {"agree": 1620, "disagree": 44, "too_close_to_tell": 47}, "mean_difference": 0.513, "mean_absolute_difference_as_percent_of_the_mean_size": 11.3, "mean_absolute_difference_in_changes_between_members_as_percent_of_their_mean_size": 10.1}, "HSE06-D3(BJ) against r²SCAN+rVV10": {"on_each_member's_sign": {"agree": 22, "disagree": 0}, "on_each_pair's_order": {"agree": 213, "disagree": 4, "too_close_to_tell": 14}, "mean_difference": -0.0973, "mean_absolute_difference_as_percent_of_the_mean_size": 5.2, "mean_absolute_difference_in_changes_between_members_as_percent_of_their_mean_size": 14.0}, "RPBE against r²SCAN+rVV10": {"on_each_member's_sign": {"agree": 55, "disagree": 4}, "on_each_pair's_order": {"agree": 1555, "disagree": 116, "too_close_to_tell": 40}, "mean_difference": 1.87, "mean_absolute_difference_as_percent_of_the_mean_size": 41.2, "mean_absolute_difference_in_changes_between_members_as_percent_of_their_mean_size": 19.5}}}]}